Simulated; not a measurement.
{"material": "Mn in Ni at 750 K", "family": "solutes at the grain boundaries of a chip's metals", "design": {"metal": "Ni", "solute": "Mn", "kelvin": 750}, "subject": "A solute's segregation to high-angle grain boundaries of a metal", "method": "The DFT code: r²SCAN with PAW at 420 eV and Gaussian smearing of 0.2 eV, extrapolated to none, with spin where the host is Ni, and a starting spin on solutes that may keep one. One solute lies in a cube of 108 atoms, or at one of three high-angle boundaries in a periodic bicrystal of 88 to 100. The learned potential PET-OMat (or PET-MAD, for O and F in Ni) picks up to four sites at each, and DFT relaxes them. The boundaries' widths, the harmonic vibrations and the thermal expansion come from such a potential. White and Coghlan's isotherm combines the sites. Each energy is corrected, from DFT's stress, for the strain that the cell would release if the grain could swell or the boundary widen. The boundary's stiffness is the potential's.", "check_against_measurements": {"summary": "Fourteen pairs, eleven in Cu or Ni and one each in Al, Pt and Nb, were compared with tracer diffusion, Auger spectra, microanalysis and boundary energies (among them Divinski and co-workers' on Ag, Bi, Ge and Ni in Cu), whose methods can differ by 0.3 eV, and by 0.9 for Fe in Cu. The change between two solutes, which was tested only in Cu and Ni, was 0.28 eV off, against 0.46 for predicting no change (in Cu alone, 0.27 against 0.34), with 17 of 18 large changes in the right direction, and our values were on average 0.2 eV too strong, and up to 0.5, or 0.7 for Co in Nb, a metal that isn't offered because one of our boundaries in it is unsound. The measured values were about 0.6 of ours, so the error grows with the strength, and none stronger than −1.1 eV was checked outside Fe. In Fe, which isn't offered, ten pairs did worse than predicting no change (0.55 against 0.35). Six more pairs, whose measurements are probably only bounds, came out 0.2 to 0.7 eV stronger than those, and nothing checks a solute in Ag, the deepest site or the added volume. The clean boundaries' energies, which the reports print, failed a check against hot metals (0.92 J/m² in Cu, against 0.63).", "properties": {"free energy of segregation to the boundaries": {"bar": "missed, with an error in a change of 0.28 eV on the fourteen pairs that we picked after seeing the measurements and before calculating, which is just at the bar and beats the 0.46 of predicting no change, and of 0.47 eV, with 12 of 18 large changes in the right direction, under the rules as first written, where predicting no change gives 0.39", "least_change_taken_as_resolved": "0.55 eV"}}, "failed": {"a clean boundary's energy": "an error in a change of 0.60 in the logarithm, against a bar of 0.30 and 0.50 for predicting no change"}}, "limits": "Three ordered boundaries stand for a polycrystal's. The sites fill independently, so solutes neither attract nor repel one another, beyond their own images 7 to 10 Å away. Whether the solute would dissolve or precipitate isn't tested. A site is set aside if the boundary rebuilds around it and stays so without the solute. In the small cell one grain can slide about 1 Å towards a solute. Such sites are kept, and their number is rough. A solute with no preference comes out near −0.05 eV, since the sites that are counted can make several monolayers. A solute with spin starts from one state in each cell, and no lower one is sought. In test cells of non-magnetic metals, of which only Cu's had a grain boundary, other starts lowered none by more than 0.13 eV, except Co in Au (0.7 eV).", "values": [{"property": "volume that one dissolved atom adds", "value": 2.66, "unit": "Å³"}, {"property": "free energy of segregation to the boundaries", "value": -0.214, "unit": "eV"}, {"property": "segregation energy at the deepest site that was calculated", "value": -0.283, "unit": "eV"}], "free_energy_of_segregation_eV_by_kelvin": {"400": -0.21, "500": -0.208, "600": -0.209, "700": -0.212, "800": -0.216, "900": -0.221}, "report": "Ni is fcc here, with a = 3.478 Å and a bulk modulus of 220 GPa, and is ferromagnetic, with 0.80 µB an atom.\nIn the grain, Mn (in place of one Ni, 12 neighbours at 2.48 Å and the next at 3.47, +3.5 µB) changes the volume by +2.66 Å³, or +25% of one Ni atom's. The learned potential PET-OMat relaxed that cell, and r²SCAN relaxed it further.\nThe energy to move one Mn from the grain to each site, without vibrations, so that a negative one attracts it. The learned potential PET-OMat picked and first relaxed these sites, and r²SCAN in the DFT code relaxed them further wherever its forces asked for that. A site's number names a place in that clean boundary, and is the same for every solute in this metal. Its count can take in other sites that are nearly alike.\n  Σ5(210) tilt, clean 1.42 J/m² at 0 K:\n    -0.27 eV, counted as 7.4 sites/nm² (in place of one Ni, 0.0 Å from site 3, 12 neighbours at 2.57–2.66 Å and the next at 3.42, +3.8 µB)\n    -0.23 eV, counted as 14.8 sites/nm² (in place of one Ni, 0.2 Å from site 2, 11 neighbours at 2.43–2.70 Å and the next at 3.05, +3.7 µB)\n    -0.01 eV, counted as 14.8 sites/nm² (in place of one Ni, 0.0 Å from site 4, with like sites only 2.48 Å apart, 12 neighbours at 2.41–2.60 Å and the next at 3.33, +3.5 µB)\n  Σ9(221) tilt, clean 1.30 J/m² at 0 K:\n    -0.13 eV, counted as 11.0 sites/nm² (in place of one Ni, 0.2 Å from site 2, with like sites only 2.46 Å apart, 11 neighbours at 2.32–2.75 Å and the next at 3.20, +3.5 µB)\n    -0.10 eV, counted as 11.0 sites/nm² (in place of one Ni, 0.1 Å from site 6, with like sites only 2.45 Å apart, 12 neighbours at 2.47–2.54 Å and the next at 3.39, +3.5 µB)\n    -0.06 eV, counted as 11.0 sites/nm² (in place of one Ni, 0.1 Å from site 3, with like sites only 2.46 Å apart, 12 neighbours at 2.44–2.89 Å and the next at 3.25, +3.6 µB)\n  Σ5(100) twist, clean 1.24 J/m² at 0 K:\n    -0.28 eV, counted as 6.6 sites/nm² (in place of one Ni, 0.0 Å from site 2, 12 neighbours at 2.56–2.58 Å and the next at 3.40, +3.7 µB)\n    -0.12 eV, counted as 26.4 sites/nm² (in place of one Ni, 0.2 Å from site 1, with like sites only 2.27 Å apart, 11 neighbours at 2.31–2.89 Å and the next at 3.26, +3.5 µB)\n    -0.06 eV, counted as 26.4 sites/nm² (in place of one Ni, 0.0 Å from site 3, with like sites only 2.43 Å apart, 12 neighbours at 2.44–2.57 Å and the next at 3.41, +3.5 µB)\n    Sites set aside, since the metal stayed rebuilt in the potential once the solute was gone: 1.\nTo the three boundaries together, at 750 K and a quarter of a monolayer, the free energy of segregation is -0.21 eV. It would be -0.22 without the vibrations and thermal expansion, which are the learned potential's, on the structures that it relaxed.", "cells": [{"cell": "clean grain", "dft_version": "0.2.0", "k_mesh": [6, 6, 6], "energy_eV": -631290.782181443, "stress_GPa": [[-0.0694, 0.0, 0.0], [0.0, -0.0694, -0.0], [0.0, -0.0, -0.0694]], "total_site_moment_bohr_magnetons": 86.29, "start_made_by": "the ideal lattice", "start_angstrom": {"symbols": ["Ni", "Ni", "Ni", "Ni", "Ni", "Ni", "Ni", "Ni", "Ni", "Ni", "Ni", "Ni", "Ni", "Ni", "Ni", "Ni", "Ni", "Ni", "Ni", "Ni", "Ni", "Ni", "Ni", "Ni", "Ni", "Ni", "Ni", "Ni", "Ni", "Ni", "Ni", "Ni", "Ni", "Ni", "Ni", "Ni", "Ni", "Ni", "Ni", "Ni", "Ni", "Ni", "Ni", "Ni", "Ni", "Ni", "Ni", "Ni", "Ni", "Ni", "Ni", "Ni", "Ni", "Ni", "Ni", "Ni", "Ni", "Ni", "Ni", "Ni", "Ni", "Ni", "Ni", "Ni", "Ni", "Ni", "Ni", "Ni", "Ni", "Ni", "Ni", "Ni", "Ni", "Ni", "Ni", "Ni", "Ni", "Ni", "Ni", "Ni", "Ni", "Ni", "Ni", "Ni", "Ni", "Ni", "Ni", "Ni", "Ni", "Ni", "Ni", "Ni", "Ni", "Ni", "Ni", "Ni", "Ni", "Ni", "Ni", "Ni", "Ni", "Ni", "Ni", "Ni", "Ni", "Ni", "Ni", "Ni"], "cell": [[10.4352, 0.0, 0.0], [0.0, 10.4352, 0.0], [0.0, 0.0, 10.4352]], "positions": [[0.0, 0.0, 0.0], [0.0, 1.7392, 1.7392], [1.7392, 0.0, 1.7392], [1.7392, 1.7392, 0.0], [0.0, 0.0, 3.4784], [0.0, 1.7392, 5.2176], [1.7392, 0.0, 5.2176], [1.7392, 1.7392, 3.4784], [0.0, 0.0, 6.9568], [0.0, 1.7392, 8.696], [1.7392, 0.0, 8.696], [1.7392, 1.7392, 6.9568], [0.0, 3.4784, 0.0], [0.0, 5.2176, 1.7392], [1.7392, 3.4784, 1.7392], [1.7392, 5.2176, 0.0], [0.0, 3.4784, 3.4784], [0.0, 5.2176, 5.2176], [1.7392, 3.4784, 5.2176], [1.7392, 5.2176, 3.4784], [0.0, 3.4784, 6.9568], [0.0, 5.2176, 8.696], [1.7392, 3.4784, 8.696], [1.7392, 5.2176, 6.9568], [0.0, 6.9568, 0.0], [0.0, 8.696, 1.7392], [1.7392, 6.9568, 1.7392], [1.7392, 8.696, 0.0], [0.0, 6.9568, 3.4784], [0.0, 8.696, 5.2176], [1.7392, 6.9568, 5.2176], [1.7392, 8.696, 3.4784], [0.0, 6.9568, 6.9568], [0.0, 8.696, 8.696], [1.7392, 6.9568, 8.696], [1.7392, 8.696, 6.9568], [3.4784, 0.0, 0.0], [3.4784, 1.7392, 1.7392], [5.2176, 0.0, 1.7392], [5.2176, 1.7392, 0.0], [3.4784, 0.0, 3.4784], [3.4784, 1.7392, 5.2176], [5.2176, 0.0, 5.2176], [5.2176, 1.7392, 3.4784], [3.4784, 0.0, 6.9568], [3.4784, 1.7392, 8.696], [5.2176, 0.0, 8.696], [5.2176, 1.7392, 6.9568], [3.4784, 3.4784, 0.0], [3.4784, 5.2176, 1.7392], [5.2176, 3.4784, 1.7392], [5.2176, 5.2176, 0.0], [3.4784, 3.4784, 3.4784], [3.4784, 5.2176, 5.2176], [5.2176, 3.4784, 5.2176], [5.2176, 5.2176, 3.4784], [3.4784, 3.4784, 6.9568], [3.4784, 5.2176, 8.696], [5.2176, 3.4784, 8.696], [5.2176, 5.2176, 6.9568], [3.4784, 6.9568, 0.0], [3.4784, 8.696, 1.7392], [5.2176, 6.9568, 1.7392], [5.2176, 8.696, 0.0], [3.4784, 6.9568, 3.4784], [3.4784, 8.696, 5.2176], [5.2176, 6.9568, 5.2176], [5.2176, 8.696, 3.4784], [3.4784, 6.9568, 6.9568], [3.4784, 8.696, 8.696], [5.2176, 6.9568, 8.696], [5.2176, 8.696, 6.9568], [6.9568, 0.0, 0.0], [6.9568, 1.7392, 1.7392], [8.696, 0.0, 1.7392], [8.696, 1.7392, 0.0], [6.9568, 0.0, 3.4784], [6.9568, 1.7392, 5.2176], [8.696, 0.0, 5.2176], [8.696, 1.7392, 3.4784], [6.9568, 0.0, 6.9568], [6.9568, 1.7392, 8.696], [8.696, 0.0, 8.696], [8.696, 1.7392, 6.9568], [6.9568, 3.4784, 0.0], [6.9568, 5.2176, 1.7392], [8.696, 3.4784, 1.7392], [8.696, 5.2176, 0.0], [6.9568, 3.4784, 3.4784], [6.9568, 5.2176, 5.2176], [8.696, 3.4784, 5.2176], [8.696, 5.2176, 3.4784], [6.9568, 3.4784, 6.9568], [6.9568, 5.2176, 8.696], [8.696, 3.4784, 8.696], [8.696, 5.2176, 6.9568], [6.9568, 6.9568, 0.0], [6.9568, 8.696, 1.7392], [8.696, 6.9568, 1.7392], [8.696, 8.696, 0.0], [6.9568, 6.9568, 3.4784], [6.9568, 8.696, 5.2176], [8.696, 6.9568, 5.2176], [8.696, 8.696, 3.4784], [6.9568, 6.9568, 6.9568], [6.9568, 8.696, 8.696], [8.696, 6.9568, 8.696], [8.696, 8.696, 6.9568]]}, "relaxed_by_dft_angstrom": {"symbols": ["Ni", "Ni", "Ni", "Ni", "Ni", "Ni", "Ni", "Ni", "Ni", "Ni", "Ni", "Ni", "Ni", "Ni", "Ni", "Ni", "Ni", "Ni", "Ni", "Ni", "Ni", "Ni", "Ni", "Ni", "Ni", "Ni", "Ni", "Ni", "Ni", "Ni", "Ni", "Ni", "Ni", "Ni", "Ni", "Ni", "Ni", "Ni", "Ni", "Ni", "Ni", "Ni", "Ni", "Ni", "Ni", "Ni", "Ni", "Ni", "Ni", "Ni", "Ni", "Ni", "Ni", "Ni", "Ni", "Ni", "Ni", "Ni", "Ni", "Ni", "Ni", "Ni", "Ni", "Ni", "Ni", "Ni", "Ni", "Ni", "Ni", "Ni", "Ni", "Ni", "Ni", "Ni", "Ni", "Ni", "Ni", "Ni", "Ni", "Ni", "Ni", "Ni", "Ni", "Ni", "Ni", "Ni", "Ni", "Ni", "Ni", "Ni", "Ni", "Ni", "Ni", "Ni", "Ni", "Ni", "Ni", "Ni", "Ni", "Ni", "Ni", "Ni", "Ni", "Ni", "Ni", "Ni", "Ni", "Ni"], "cell": [[10.4352, 0.0, 0.0], [0.0, 10.4352, 0.0], [0.0, 0.0, 10.4352]], "positions": [[-0.0, -0.0, -0.0], [-0.0, 1.7392, 1.7392], [1.7392, -0.0, 1.7392], [1.7392, 1.7392, -0.0], [-0.0, -0.0, 3.4784], [-0.0, 1.7392, 5.2176], [1.7392, -0.0, 5.2176], [1.7392, 1.7392, 3.4784], [-0.0, -0.0, 6.9568], [-0.0, 1.7392, 8.696], [1.7392, -0.0, 8.696], [1.7392, 1.7392, 6.9568], [-0.0, 3.4784, -0.0], [-0.0, 5.2176, 1.7392], [1.7392, 3.4784, 1.7392], [1.7392, 5.2176, -0.0], [-0.0, 3.4784, 3.4784], [-0.0, 5.2176, 5.2176], [1.7392, 3.4784, 5.2176], [1.7392, 5.2176, 3.4784], [-0.0, 3.4784, 6.9568], [-0.0, 5.2176, 8.696], [1.7392, 3.4784, 8.696], [1.7392, 5.2176, 6.9568], [-0.0, 6.9568, -0.0], [-0.0, 8.696, 1.7392], [1.7392, 6.9568, 1.7392], [1.7392, 8.696, -0.0], [-0.0, 6.9568, 3.4784], [-0.0, 8.696, 5.2176], [1.7392, 6.9568, 5.2176], [1.7392, 8.696, 3.4784], [-0.0, 6.9568, 6.9568], [-0.0, 8.696, 8.696], [1.7392, 6.9568, 8.696], [1.7392, 8.696, 6.9568], [3.4784, -0.0, -0.0], [3.4784, 1.7392, 1.7392], [5.2176, -0.0, 1.7392], [5.2176, 1.7392, -0.0], [3.4784, -0.0, 3.4784], [3.4784, 1.7392, 5.2176], [5.2176, -0.0, 5.2176], [5.2176, 1.7392, 3.4784], [3.4784, -0.0, 6.9568], [3.4784, 1.7392, 8.696], [5.2176, -0.0, 8.696], [5.2176, 1.7392, 6.9568], [3.4784, 3.4784, -0.0], [3.4784, 5.2176, 1.7392], [5.2176, 3.4784, 1.7392], [5.2176, 5.2176, -0.0], [3.4784, 3.4784, 3.4784], [3.4784, 5.2176, 5.2176], [5.2176, 3.4784, 5.2176], [5.2176, 5.2176, 3.4784], [3.4784, 3.4784, 6.9568], [3.4784, 5.2176, 8.696], [5.2176, 3.4784, 8.696], [5.2176, 5.2176, 6.9568], [3.4784, 6.9568, -0.0], [3.4784, 8.696, 1.7392], [5.2176, 6.9568, 1.7392], [5.2176, 8.696, -0.0], [3.4784, 6.9568, 3.4784], [3.4784, 8.696, 5.2176], [5.2176, 6.9568, 5.2176], [5.2176, 8.696, 3.4784], [3.4784, 6.9568, 6.9568], [3.4784, 8.696, 8.696], [5.2176, 6.9568, 8.696], [5.2176, 8.696, 6.9568], [6.9568, -0.0, -0.0], [6.9568, 1.7392, 1.7392], [8.696, -0.0, 1.7392], [8.696, 1.7392, -0.0], [6.9568, -0.0, 3.4784], [6.9568, 1.7392, 5.2176], [8.696, -0.0, 5.2176], [8.696, 1.7392, 3.4784], [6.9568, -0.0, 6.9568], [6.9568, 1.7392, 8.696], [8.696, -0.0, 8.696], [8.696, 1.7392, 6.9568], [6.9568, 3.4784, -0.0], [6.9568, 5.2176, 1.7392], [8.696, 3.4784, 1.7392], [8.696, 5.2176, -0.0], [6.9568, 3.4784, 3.4784], [6.9568, 5.2176, 5.2176], [8.696, 3.4784, 5.2176], [8.696, 5.2176, 3.4784], [6.9568, 3.4784, 6.9568], [6.9568, 5.2176, 8.696], [8.696, 3.4784, 8.696], [8.696, 5.2176, 6.9568], [6.9568, 6.9568, -0.0], [6.9568, 8.696, 1.7392], [8.696, 6.9568, 1.7392], [8.696, 8.696, -0.0], [6.9568, 6.9568, 3.4784], [6.9568, 8.696, 5.2176], [8.696, 6.9568, 5.2176], [8.696, 8.696, 3.4784], [6.9568, 6.9568, 6.9568], [6.9568, 8.696, 8.696], [8.696, 6.9568, 8.696], [8.696, 8.696, 6.9568]]}}, {"cell": "grain with one Mn", "site": "in place of one Ni, 12 neighbours at 2.48 Å and the next at 3.47, +3.5 µB", "energy_from_the_grain_eV": 0.0, "dft_version": "0.2.0", "k_mesh": [6, 6, 6], "energy_eV": -629350.1335300847, "stress_GPa": [[-0.5848, -0.0, -0.0], [-0.0, -0.5848, -0.0], [-0.0, -0.0, -0.5848]], "total_site_moment_bohr_magnetons": 88.66, "start_made_by": "relaxation in the learned potential PET-OMat", "start_angstrom": {"symbols": ["Mn", "Ni", "Ni", "Ni", "Ni", "Ni", "Ni", "Ni", "Ni", "Ni", "Ni", "Ni", "Ni", "Ni", "Ni", "Ni", "Ni", "Ni", "Ni", "Ni", "Ni", "Ni", "Ni", "Ni", "Ni", "Ni", "Ni", "Ni", "Ni", "Ni", "Ni", "Ni", "Ni", "Ni", "Ni", "Ni", "Ni", "Ni", "Ni", "Ni", "Ni", "Ni", "Ni", "Ni", "Ni", "Ni", "Ni", "Ni", "Ni", "Ni", "Ni", "Ni", "Ni", "Ni", "Ni", "Ni", "Ni", "Ni", "Ni", "Ni", "Ni", "Ni", "Ni", "Ni", "Ni", "Ni", "Ni", "Ni", "Ni", "Ni", "Ni", "Ni", "Ni", "Ni", "Ni", "Ni", "Ni", "Ni", "Ni", "Ni", "Ni", "Ni", "Ni", "Ni", "Ni", "Ni", "Ni", "Ni", "Ni", "Ni", "Ni", "Ni", "Ni", "Ni", "Ni", "Ni", "Ni", "Ni", "Ni", "Ni", "Ni", "Ni", "Ni", "Ni", "Ni", "Ni", "Ni", "Ni"], "cell": [[10.4352, 0.0, 0.0], [0.0, 10.4352, 0.0], [0.0, 0.0, 10.4352]], "positions": [[0.001142, 0.002503, 0.005775], [0.001142, 1.750887, 1.754159], [1.749525, 0.002503, 1.754159], [1.749525, 1.750887, 0.005775], [0.001142, 0.002503, 3.483143], [0.001142, 1.74217, 5.223375], [1.740809, 0.002503, 5.223375], [1.741262, 1.742624, 3.485406], [0.001142, 0.002503, 6.963607], [0.001142, 1.750887, 8.692592], [1.749525, 0.002503, 8.692592], [1.741262, 1.742624, 6.961344], [0.001142, 3.479872, 0.005775], [0.001142, 5.220103, 1.745442], [1.741262, 3.482134, 1.745896], [1.740809, 5.220103, 0.005775], [0.001142, 3.490458, 3.49373], [0.001142, 5.220103, 5.223375], [1.742846, 3.481261, 5.223375], [1.742846, 5.220103, 3.484533], [0.001142, 3.490458, 6.95302], [0.001142, 5.220103, 8.701308], [1.741262, 3.482134, 8.700854], [1.742846, 5.220103, 6.962218], [0.001142, 6.960335, 0.005775], [0.001142, 8.68932, 1.754159], [1.741262, 6.958072, 1.745896], [1.749525, 8.68932, 0.005775], [0.001142, 6.949748, 3.49373], [0.001142, 8.698036, 5.223375], [1.742846, 6.958946, 5.223375], [1.741262, 8.697582, 3.485406], [0.001142, 6.949748, 6.95302], [0.001142, 8.68932, 8.692592], [1.741262, 6.958072, 8.700854], [1.741262, 8.697582, 6.961344], [3.47851, 0.002503, 0.005775], [3.480772, 1.742624, 1.745896], [5.218742, 0.002503, 1.745442], [5.218742, 1.74217, 0.005775], [3.489097, 0.002503, 3.49373], [3.479899, 1.744207, 5.223375], [5.218742, 0.002503, 5.223375], [5.218742, 1.744207, 3.484533], [3.489097, 0.002503, 6.95302], [3.480772, 1.742624, 8.700854], [5.218742, 0.002503, 8.701308], [5.218742, 1.744207, 6.962218], [3.489097, 3.490458, 0.005775], [3.479899, 5.220103, 1.747479], [5.218742, 3.481261, 1.747479], [5.218742, 5.220103, 0.005775], [3.479702, 3.481064, 3.484336], [3.480503, 5.220103, 5.223375], [5.218742, 3.481864, 5.223375], [5.218742, 5.220103, 3.485136], [3.479702, 3.481064, 6.962414], [3.479899, 5.220103, 8.699271], [5.218742, 3.481261, 8.699271], [5.218742, 5.220103, 6.961614], [3.489097, 6.949748, 0.005775], [3.480772, 8.697582, 1.745896], [5.218742, 6.958946, 1.747479], [5.218742, 8.698036, 0.005775], [3.479702, 6.959142, 3.484336], [3.479899, 8.695999, 5.223375], [5.218742, 6.958342, 5.223375], [5.218742, 8.695999, 3.484533], [3.479702, 6.959142, 6.962414], [3.480772, 8.697582, 8.700854], [5.218742, 6.958946, 8.699271], [5.218742, 8.695999, 6.962218], [6.958973, 0.002503, 0.005775], [6.956711, 1.742624, 1.745896], [8.687958, 0.002503, 1.754159], [8.687958, 1.750887, 0.005775], [6.948386, 0.002503, 3.49373], [6.957584, 1.744207, 5.223375], [8.696675, 0.002503, 5.223375], [8.696221, 1.742624, 3.485406], [6.948386, 0.002503, 6.95302], [6.956711, 1.742624, 8.700854], [8.687958, 0.002503, 8.692592], [8.696221, 1.742624, 6.961344], [6.948386, 3.490458, 0.005775], [6.957584, 5.220103, 1.747479], [8.696221, 3.482134, 1.745896], [8.696675, 5.220103, 0.005775], [6.957781, 3.481064, 3.484336], [6.956981, 5.220103, 5.223375], [8.694638, 3.481261, 5.223375], [8.694638, 5.220103, 3.484533], [6.957781, 3.481064, 6.962414], [6.957584, 5.220103, 8.699271], [8.696221, 3.482134, 8.700854], [8.694638, 5.220103, 6.962218], [6.948386, 6.949748, 0.005775], [6.956711, 8.697582, 1.745896], [8.696221, 6.958072, 1.745896], [8.687958, 8.68932, 0.005775], [6.957781, 6.959142, 3.484336], [6.957584, 8.695999, 5.223375], [8.694638, 6.958946, 5.223375], [8.696221, 8.697582, 3.485406], [6.957781, 6.959142, 6.962414], [6.956711, 8.697582, 8.700854], [8.696221, 6.958072, 8.700854], [8.696221, 8.697582, 6.961344]]}, "relaxed_by_dft_angstrom": {"symbols": ["Mn", "Ni", "Ni", "Ni", "Ni", "Ni", "Ni", "Ni", "Ni", "Ni", "Ni", "Ni", "Ni", "Ni", "Ni", "Ni", "Ni", "Ni", "Ni", "Ni", "Ni", "Ni", "Ni", "Ni", "Ni", "Ni", "Ni", "Ni", "Ni", "Ni", "Ni", "Ni", "Ni", "Ni", "Ni", "Ni", "Ni", "Ni", "Ni", "Ni", "Ni", "Ni", "Ni", "Ni", "Ni", "Ni", "Ni", "Ni", "Ni", "Ni", "Ni", "Ni", "Ni", "Ni", "Ni", "Ni", "Ni", "Ni", "Ni", "Ni", "Ni", "Ni", "Ni", "Ni", "Ni", "Ni", "Ni", "Ni", "Ni", "Ni", "Ni", "Ni", "Ni", "Ni", "Ni", "Ni", "Ni", "Ni", "Ni", "Ni", "Ni", "Ni", "Ni", "Ni", "Ni", "Ni", "Ni", "Ni", "Ni", "Ni", "Ni", "Ni", "Ni", "Ni", "Ni", "Ni", "Ni", "Ni", "Ni", "Ni", "Ni", "Ni", "Ni", "Ni", "Ni", "Ni", "Ni", "Ni"], "cell": [[10.4352, 0.0, 0.0], [0.0, 10.4352, 0.0], [0.0, 0.0, 10.4352]], "positions": [[0.001142, 0.002503, 0.005775], [0.001142, 1.758824, 1.762096], [1.757463, 0.002503, 1.762096], [1.757463, 1.758824, 0.005775], [0.001142, 0.002503, 3.478311], [0.001142, 1.741356, 5.223375], [1.739994, 0.002503, 5.223375], [1.741992, 1.743353, 3.486913], [0.001142, 0.002503, 6.968439], [0.001142, 1.758824, 8.684654], [1.757463, 0.002503, 8.684654], [1.741992, 1.743353, 6.959837], [0.001142, 3.475039, 0.005775], [0.001142, 5.220103, 1.744628], [1.741992, 3.483641, 1.746625], [1.739994, 5.220103, 0.005775], [0.001142, 3.494195, 3.497467], [0.001142, 5.220103, 5.223375], [1.743876, 3.481624, 5.223375], [1.743876, 5.220103, 3.484896], [0.001142, 3.494195, 6.949283], [0.001142, 5.220103, 8.702123], [1.741992, 3.483641, 8.700125], [1.743876, 5.220103, 6.961854], [0.001142, 6.965167, 0.005775], [0.001142, 8.681382, 1.762096], [1.741992, 6.956565, 1.746625], [1.757463, 8.681382, 0.005775], [0.001142, 6.946011, 3.497467], [0.001142, 8.698851, 5.223375], [1.743876, 6.958582, 5.223375], [1.741992, 8.696853, 3.486913], [0.001142, 6.946011, 6.949283], [0.001142, 8.681382, 8.684654], [1.741992, 6.956565, 8.700125], [1.741992, 8.696853, 6.959837], [3.473678, 0.002503, 0.005775], [3.48228, 1.743353, 1.746625], [5.218742, 0.002503, 1.744628], [5.218742, 1.741356, 0.005775], [3.492834, 0.002503, 3.497467], [3.480263, 1.745238, 5.223375], [5.218742, 0.002503, 5.223375], [5.218742, 1.745238, 3.484896], [3.492834, 0.002503, 6.949283], [3.48228, 1.743353, 8.700125], [5.218742, 0.002503, 8.702123], [5.218742, 1.745238, 6.961854], [3.492834, 3.494195, 0.005775], [3.480263, 5.220103, 1.74851], [5.218742, 3.481624, 1.74851], [5.218742, 5.220103, 0.005775], [3.479313, 3.480674, 3.483946], [3.480785, 5.220103, 5.223375], [5.218742, 3.482146, 5.223375], [5.218742, 5.220103, 3.485418], [3.479313, 3.480674, 6.962804], [3.480263, 5.220103, 8.698241], [5.218742, 3.481624, 8.698241], [5.218742, 5.220103, 6.961332], [3.492834, 6.946011, 0.005775], [3.48228, 8.696853, 1.746625], [5.218742, 6.958582, 1.74851], [5.218742, 8.698851, 0.005775], [3.479313, 6.959532, 3.483946], [3.480263, 8.694969, 5.223375], [5.218742, 6.95806, 5.223375], [5.218742, 8.694969, 3.484896], [3.479313, 6.959532, 6.962804], [3.48228, 8.696853, 8.700125], [5.218742, 6.958582, 8.698241], [5.218742, 8.694969, 6.961854], [6.963805, 0.002503, 0.005775], [6.955204, 1.743353, 1.746625], [8.68002, 0.002503, 1.762096], [8.68002, 1.758824, 0.005775], [6.94465, 0.002503, 3.497467], [6.957221, 1.745238, 5.223375], [8.697489, 0.002503, 5.223375], [8.695492, 1.743353, 3.486913], [6.94465, 0.002503, 6.949283], [6.955204, 1.743353, 8.700125], [8.68002, 0.002503, 8.684654], [8.695492, 1.743353, 6.959837], [6.94465, 3.494195, 0.005775], [6.957221, 5.220103, 1.74851], [8.695492, 3.483641, 1.746625], [8.697489, 5.220103, 0.005775], [6.95817, 3.480674, 3.483946], [6.956698, 5.220103, 5.223375], [8.693607, 3.481624, 5.223375], [8.693607, 5.220103, 3.484896], [6.95817, 3.480674, 6.962804], [6.957221, 5.220103, 8.698241], [8.695492, 3.483641, 8.700125], [8.693607, 5.220103, 6.961854], [6.94465, 6.946011, 0.005775], [6.955204, 8.696853, 1.746625], [8.695492, 6.956565, 1.746625], [8.68002, 8.681382, 0.005775], [6.95817, 6.959532, 3.483946], [6.957221, 8.694969, 5.223375], [8.693607, 6.958582, 5.223375], [8.695492, 8.696853, 3.486913], [6.95817, 6.959532, 6.962804], [6.955204, 8.696853, 8.700125], [8.695492, 6.956565, 8.700125], [8.695492, 8.696853, 6.959837]]}}, {"cell": "clean Σ5(210) tilt boundary", "dft_version": "0.2.0", "k_mesh": [5, 4, 2], "energy_eV": -514375.4687607335, "stress_GPa": [[2.1371, 0.0001, -0.1348], [0.0001, 3.2277, -0.0637], [-0.1348, -0.0637, -0.5934]], "total_site_moment_bohr_magnetons": 72.12, "start_made_by": "relaxation in the learned potential PET-OMat", "start_angstrom": {"symbols": ["Ni", "Ni", "Ni", "Ni", "Ni", "Ni", "Ni", "Ni", "Ni", "Ni", "Ni", "Ni", "Ni", "Ni", "Ni", "Ni", "Ni", "Ni", "Ni", "Ni", "Ni", "Ni", "Ni", "Ni", "Ni", "Ni", "Ni", "Ni", "Ni", "Ni", "Ni", "Ni", "Ni", "Ni", "Ni", "Ni", "Ni", "Ni", "Ni", "Ni", "Ni", "Ni", "Ni", "Ni", "Ni", "Ni", "Ni", "Ni", "Ni", "Ni", "Ni", "Ni", "Ni", "Ni", "Ni", "Ni", "Ni", "Ni", "Ni", "Ni", "Ni", "Ni", "Ni", "Ni", "Ni", "Ni", "Ni", "Ni", "Ni", "Ni", "Ni", "Ni", "Ni", "Ni", "Ni", "Ni", "Ni", "Ni", "Ni", "Ni", "Ni", "Ni", "Ni", "Ni", "Ni", "Ni", "Ni", "Ni"], "cell": [[6.9568, 0.0, 0.0], [0.0, 7.777939, -0.0], [-0.028987, 1.490772, 17.769768]], "positions": [[1.725689, 1.976491, 14.00694], [3.465594, 3.524766, 14.529342], [1.725414, 5.067471, 15.390601], [1.724205, 2.766764, 16.230009], [3.46329, 4.294978, 16.908952], [6.940482, 1.99427, 17.748361], [1.750888, 2.046204, 0.839851], [3.490792, 3.594479, 1.362253], [3.485547, 1.214253, 2.464736], [1.741833, 2.018969, 4.109696], [1.741341, 7.460923, 3.548519], [6.948535, 8.245686, 12.904457], [1.735941, 1.999016, 11.820674], [3.474649, 3.552001, 11.259497], [3.475516, 1.204352, 10.425096], [1.737266, 2.798121, 9.601908], [1.737673, 8.230225, 8.861344], [3.477462, 2.002513, 8.084547], [1.73902, 3.568457, 7.284646], [1.739609, 1.229714, 6.507849], [3.479215, 2.772849, 5.767285], [3.480165, 0.477648, 4.944097], [3.464889, 5.86546, 14.00694], [5.204794, 7.413736, 14.529342], [3.464614, 8.956441, 15.390601], [3.463405, 6.655733, 16.230009], [5.20249, 8.183947, 16.908952], [1.722882, 5.88324, 17.748361], [3.490088, 5.935173, 0.839851], [5.229992, 7.483448, 1.362253], [5.224747, 5.103223, 2.464736], [3.481033, 5.907939, 4.109696], [3.480541, 3.571954, 3.548519], [1.730935, 4.356716, 12.904457], [3.475141, 5.887986, 11.820674], [5.213849, 7.44097, 11.259497], [5.214716, 5.093322, 10.425096], [3.476466, 6.68709, 9.601908], [3.476873, 4.341256, 8.861344], [5.216662, 5.891482, 8.084547], [3.47822, 7.457426, 7.284646], [3.478809, 5.118683, 6.507849], [5.218415, 6.661819, 5.767285], [5.219365, 4.366617, 4.944097], [5.204089, 1.976491, 14.00694], [6.943994, 3.524766, 14.529342], [5.203814, 5.067471, 15.390601], [5.202605, 2.766764, 16.230009], [6.94169, 4.294978, 16.908952], [3.462082, 1.99427, 17.748361], [5.229288, 2.046204, 0.839851], [6.969192, 3.594479, 1.362253], [6.963947, 1.214253, 2.464736], [5.220233, 2.018969, 4.109696], [5.219741, 7.460923, 3.548519], [3.470135, 8.245686, 12.904457], [5.214341, 1.999016, 11.820674], [6.953049, 3.552001, 11.259497], [6.953916, 1.204352, 10.425096], [5.215666, 2.798121, 9.601908], [5.216073, 8.230225, 8.861344], [6.955862, 2.002513, 8.084547], [5.21742, 3.568457, 7.284646], [5.218009, 1.229714, 6.507849], [6.957615, 2.772849, 5.767285], [6.958565, 0.477648, 4.944097], [6.943289, 5.86546, 14.00694], [1.726394, 7.413736, 14.529342], [6.943014, 8.956441, 15.390601], [6.941805, 6.655733, 16.230009], [1.72409, 8.183947, 16.908952], [5.201282, 5.88324, 17.748361], [6.968488, 5.935173, 0.839851], [1.751592, 7.483448, 1.362253], [1.746347, 5.103223, 2.464736], [6.959433, 5.907939, 4.109696], [6.958941, 3.571954, 3.548519], [5.209335, 4.356716, 12.904457], [6.953541, 5.887986, 11.820674], [1.735449, 7.44097, 11.259497], [1.736316, 5.093322, 10.425096], [6.954866, 6.68709, 9.601908], [6.955273, 4.341256, 8.861344], [1.738262, 5.891482, 8.084547], [6.95662, 7.457426, 7.284646], [6.957209, 5.118683, 6.507849], [1.740015, 6.661819, 5.767285], [1.740965, 4.366617, 4.944097]]}, "relaxed_by_dft_angstrom": {"symbols": ["Ni", "Ni", "Ni", "Ni", "Ni", "Ni", "Ni", "Ni", "Ni", "Ni", "Ni", "Ni", "Ni", "Ni", "Ni", "Ni", "Ni", "Ni", "Ni", "Ni", "Ni", "Ni", "Ni", "Ni", "Ni", "Ni", "Ni", "Ni", "Ni", "Ni", "Ni", "Ni", "Ni", "Ni", "Ni", "Ni", "Ni", "Ni", "Ni", "Ni", "Ni", "Ni", "Ni", "Ni", "Ni", "Ni", "Ni", "Ni", "Ni", "Ni", "Ni", "Ni", "Ni", "Ni", "Ni", "Ni", "Ni", "Ni", "Ni", "Ni", "Ni", "Ni", "Ni", "Ni", "Ni", "Ni", "Ni", "Ni", "Ni", "Ni", "Ni", "Ni", "Ni", "Ni", "Ni", "Ni", "Ni", "Ni", "Ni", "Ni", "Ni", "Ni", "Ni", "Ni", "Ni", "Ni", "Ni", "Ni"], "cell": [[6.9568, 0.0, 0.0], [0.0, 7.777939, 0.0], [-0.028987, 1.490772, 17.769768]], "positions": [[1.725985, 1.972552, 14.000252], [3.465675, 3.532944, 14.53777], [1.725301, 5.07047, 15.395501], [1.724402, 2.764962, 16.223142], [3.463093, 4.296779, 16.915819], [6.940594, 1.991271, 17.74346], [1.750807, 2.038026, 0.831423], [3.490496, 3.598417, 1.368941], [3.485881, 1.221099, 2.466996], [1.742325, 2.009432, 4.12137], [1.741879, 7.462393, 3.549347], [6.948201, 8.238841, 12.902197], [1.735403, 1.997546, 11.819846], [3.474157, 3.561537, 11.247823], [3.475233, 1.210341, 10.416541], [1.736974, 2.797215, 9.600503], [1.737571, 8.229402, 8.856808], [3.477402, 2.004237, 8.085435], [1.739079, 3.566733, 7.283758], [1.739711, 1.230537, 6.512385], [3.479508, 2.773755, 5.76869], [3.480449, 0.471659, 4.952652], [3.465185, 5.861522, 14.000252], [5.204875, 7.421913, 14.53777], [3.464501, 8.95944, 15.395501], [3.463602, 6.653932, 16.223142], [5.202293, 8.185749, 16.915819], [1.722994, 5.880241, 17.74346], [3.490007, 5.926995, 0.831423], [5.229696, 7.487387, 1.368941], [5.225081, 5.110068, 2.466996], [3.481525, 5.898402, 4.12137], [3.481079, 3.573424, 3.549347], [1.730601, 4.349871, 12.902197], [3.474603, 5.886515, 11.819846], [5.213357, 7.450507, 11.247823], [5.214433, 5.09931, 10.416541], [3.476174, 6.686184, 9.600503], [3.476771, 4.340433, 8.856808], [5.216602, 5.893207, 8.085435], [3.478279, 7.455702, 7.283758], [3.478911, 5.119506, 6.512385], [5.218708, 6.662724, 5.76869], [5.219649, 4.360629, 4.952652], [5.204385, 1.972552, 14.000252], [6.944075, 3.532944, 14.53777], [5.203701, 5.07047, 15.395501], [5.202802, 2.764962, 16.223142], [6.941493, 4.296779, 16.915819], [3.462194, 1.991271, 17.74346], [5.229207, 2.038026, 0.831423], [6.968896, 3.598417, 1.368941], [6.964281, 1.221099, 2.466996], [5.220725, 2.009432, 4.12137], [5.220279, 7.462393, 3.549347], [3.469801, 8.238841, 12.902197], [5.213803, 1.997546, 11.819846], [6.952557, 3.561537, 11.247823], [6.953633, 1.210341, 10.416541], [5.215374, 2.797215, 9.600503], [5.215971, 8.229402, 8.856808], [6.955802, 2.004237, 8.085435], [5.217479, 3.566733, 7.283758], [5.218111, 1.230537, 6.512385], [6.957908, 2.773755, 5.76869], [6.958849, 0.471659, 4.952652], [6.943585, 5.861522, 14.000252], [1.726475, 7.421913, 14.53777], [6.942901, 8.95944, 15.395501], [6.942002, 6.653932, 16.223142], [1.723893, 8.185749, 16.915819], [5.201394, 5.880241, 17.74346], [6.968407, 5.926995, 0.831423], [1.751296, 7.487387, 1.368941], [1.746681, 5.110068, 2.466996], [6.959925, 5.898402, 4.12137], [6.959479, 3.573424, 3.549347], [5.209001, 4.349871, 12.902197], [6.953003, 5.886515, 11.819846], [1.734957, 7.450507, 11.247823], [1.736033, 5.09931, 10.416541], [6.954574, 6.686184, 9.600503], [6.955171, 4.340433, 8.856808], [1.738202, 5.893207, 8.085435], [6.956679, 7.455702, 7.283758], [6.957311, 5.119506, 6.512385], [1.740308, 6.662724, 5.76869], [1.741249, 4.360629, 4.952652]]}}, {"cell": "Σ5(210) tilt boundary with one Mn", "site": "in place of one Ni, 0.0 Å from site 3, 12 neighbours at 2.57–2.66 Å and the next at 3.42, +3.8 µB", "energy_from_the_grain_eV": -0.268, "dft_version": "0.2.0", "k_mesh": [5, 4, 2], "energy_eV": -512435.0864061892, "stress_GPa": [[1.4997, -0.0001, -0.138], [-0.0001, 2.7041, -0.0746], [-0.138, -0.0746, -1.3205]], "total_site_moment_bohr_magnetons": 74.57, "start_made_by": "relaxation in the learned potential PET-OMat", "start_angstrom": {"symbols": ["Ni", "Ni", "Ni", "Ni", "Ni", "Ni", "Ni", "Ni", "Ni", "Ni", "Ni", "Ni", "Ni", "Ni", "Ni", "Ni", "Ni", "Ni", "Ni", "Ni", "Ni", "Ni", "Ni", "Ni", "Ni", "Ni", "Ni", "Ni", "Ni", "Ni", "Ni", "Ni", "Ni", "Ni", "Ni", "Ni", "Ni", "Ni", "Ni", "Ni", "Ni", "Ni", "Ni", "Ni", "Ni", "Ni", "Ni", "Ni", "Ni", "Ni", "Ni", "Ni", "Ni", "Ni", "Ni", "Mn", "Ni", "Ni", "Ni", "Ni", "Ni", "Ni", "Ni", "Ni", "Ni", "Ni", "Ni", "Ni", "Ni", "Ni", "Ni", "Ni", "Ni", "Ni", "Ni", "Ni", "Ni", "Ni", "Ni", "Ni", "Ni", "Ni", "Ni", "Ni", "Ni", "Ni", "Ni", "Ni"], "cell": [[6.9568, 0.0, 0.0], [0.0, 7.777939, 0.0], [-0.028987, 1.490772, 17.769768]], "positions": [[1.697089, 1.985989, 14.014023], [3.465899, 3.519337, 14.537991], [1.727707, 5.076369, 15.406068], [1.727133, 2.772554, 16.239257], [3.463837, 4.304668, 16.922759], [6.941157, 2.001125, 17.757773], [1.749444, 2.049932, 0.848177], [3.490288, 3.608762, 1.374423], [3.485019, 1.22598, 2.477976], [1.741227, 2.00998, 4.124118], [1.741713, 7.460719, 3.557479], [6.948729, 8.231192, 12.909243], [1.704831, 2.000715, 11.817541], [3.474081, 3.538402, 11.261973], [3.475143, 1.217526, 10.409711], [1.739229, 2.793595, 9.597082], [1.739203, 8.22766, 8.849428], [3.477353, 2.005682, 8.074117], [1.739018, 3.565347, 7.282339], [1.738837, 1.229965, 6.510143], [3.479296, 2.774111, 5.768033], [3.479886, 0.471968, 4.956237], [3.464948, 5.857834, 14.011095], [5.211847, 7.426235, 14.574963], [3.464776, 8.977132, 15.414814], [3.464263, 6.663692, 16.23099], [5.199801, 8.194885, 16.935492], [1.726629, 5.889427, 17.754315], [3.490479, 5.938807, 0.845053], [5.230585, 7.49994, 1.381065], [5.222975, 5.113127, 2.475689], [3.481256, 5.898094, 4.127625], [3.480104, 3.573227, 3.553454], [1.725664, 4.349776, 12.908352], [3.473968, 5.873846, 11.818515], [5.220126, 7.445535, 11.224853], [5.211294, 5.095238, 10.417521], [3.47597, 6.685436, 9.602872], [3.476662, 4.335965, 8.860673], [5.213427, 5.889712, 8.085579], [3.478031, 7.454421, 7.283685], [3.478758, 5.117956, 6.515838], [5.218165, 6.6609, 5.772273], [5.219488, 4.360836, 4.955002], [5.233851, 1.986583, 14.014066], [6.944509, 3.559374, 14.567458], [5.202018, 5.076407, 15.405718], [5.201347, 2.772545, 16.239479], [6.94192, 4.30325, 16.932641], [3.462854, 2.008802, 17.767836], [5.231083, 2.049968, 0.848852], [6.969352, 3.613392, 1.376628], [6.964796, 1.22459, 2.476683], [5.220858, 2.010035, 4.123567], [5.218573, 7.461258, 3.557517], [3.469041, 8.256281, 12.91005], [5.243294, 2.000696, 11.817773], [6.952502, 3.57849, 11.22974], [6.953564, 1.204246, 10.401356], [5.212636, 2.793786, 9.597327], [5.214038, 8.227419, 8.849856], [6.955546, 2.002359, 8.082557], [5.217097, 3.565467, 7.282501], [5.218473, 1.229783, 6.510085], [6.957515, 2.773284, 5.770103], [6.958522, 0.471199, 4.95525], [6.943729, 5.874253, 14.009144], [1.719673, 7.426086, 14.57552], [6.943156, 8.96391, 15.422926], [6.942353, 6.653727, 16.251286], [1.727425, 8.194795, 16.935538], [5.198883, 5.889066, 17.754569], [6.96849, 5.938665, 0.8492], [1.750796, 7.499837, 1.3808], [1.748352, 5.113828, 2.476197], [6.959281, 5.898634, 4.124351], [6.958645, 3.573006, 3.553934], [5.213791, 4.34981, 12.908484], [6.952896, 5.888528, 11.821766], [1.727945, 7.44524, 11.223545], [1.739234, 5.094571, 10.417554], [6.954348, 6.67346, 9.585449], [6.955196, 4.335999, 8.851493], [1.740967, 5.889542, 8.085528], [6.956414, 7.454107, 7.281517], [6.957003, 5.118469, 6.513052], [1.74031, 6.660911, 5.772321], [1.740631, 4.3611, 4.955028]]}, "relaxed_by_dft_angstrom": {"symbols": ["Ni", "Ni", "Ni", "Ni", "Ni", "Ni", "Ni", "Ni", "Ni", "Ni", "Ni", "Ni", "Ni", "Ni", "Ni", "Ni", "Ni", "Ni", "Ni", "Ni", "Ni", "Ni", "Ni", "Ni", "Ni", "Ni", "Ni", "Ni", "Ni", "Ni", "Ni", "Ni", "Ni", "Ni", "Ni", "Ni", "Ni", "Ni", "Ni", "Ni", "Ni", "Ni", "Ni", "Ni", "Ni", "Ni", "Ni", "Ni", "Ni", "Ni", "Ni", "Ni", "Ni", "Ni", "Ni", "Mn", "Ni", "Ni", "Ni", "Ni", "Ni", "Ni", "Ni", "Ni", "Ni", "Ni", "Ni", "Ni", "Ni", "Ni", "Ni", "Ni", "Ni", "Ni", "Ni", "Ni", "Ni", "Ni", "Ni", "Ni", "Ni", "Ni", "Ni", "Ni", "Ni", "Ni", "Ni", "Ni"], "cell": [[6.9568, 0.0, 0.0], [0.0, 7.777939, 0.0], [-0.028987, 1.490772, 17.769768]], "positions": [[1.680858, 1.987919, 14.016769], [3.465964, 3.50534, 14.525612], [1.731659, 5.073835, 15.404447], [1.727942, 2.773795, 16.242981], [3.463304, 4.300451, 16.920779], [6.940725, 2.001539, 17.759575], [1.749912, 2.04839, 0.851494], [3.490634, 3.605285, 1.374403], [3.485893, 1.225802, 2.476997], [1.742109, 2.014093, 4.12135], [1.741905, 7.464371, 3.558743], [6.948121, 8.229218, 12.910025], [1.687635, 2.004873, 11.818834], [3.473858, 3.524655, 11.273115], [3.475076, 1.223986, 10.411827], [1.741487, 2.794964, 9.595783], [1.738946, 8.229064, 8.846226], [3.477204, 2.007003, 8.069661], [1.739195, 3.56665, 7.280415], [1.738535, 1.231101, 6.508328], [3.479341, 2.776256, 5.765825], [3.480247, 0.474799, 4.954989], [3.46528, 5.856145, 14.011943], [5.214697, 7.415555, 14.594169], [3.46466, 8.983683, 15.415328], [3.463771, 6.664087, 16.231155], [5.199986, 8.195083, 16.938541], [1.726996, 5.887342, 17.75434], [3.490105, 5.937105, 0.846282], [5.230589, 7.496925, 1.383008], [5.221971, 5.112596, 2.475466], [3.481321, 5.902116, 4.126068], [3.480956, 3.577837, 3.55377], [1.714594, 4.352712, 12.908515], [3.474582, 5.870841, 11.818095], [5.223045, 7.436567, 11.205682], [5.207207, 5.092362, 10.419034], [3.475941, 6.687643, 9.604484], [3.47647, 4.333495, 8.861006], [5.211888, 5.889686, 8.085797], [3.478006, 7.455825, 7.283327], [3.478656, 5.119534, 6.513581], [5.218025, 6.662405, 5.772028], [5.220678, 4.364178, 4.952913], [5.250599, 1.988263, 14.016824], [6.944334, 3.562417, 14.577892], [5.197718, 5.073715, 15.404349], [5.199541, 2.773758, 16.243036], [6.941639, 4.304565, 16.933724], [3.462257, 2.007334, 17.771893], [5.230249, 2.048394, 0.851402], [6.968951, 3.609634, 1.37784], [6.964267, 1.225292, 2.476037], [5.220686, 2.014087, 4.121438], [5.219823, 7.464324, 3.558743], [3.470031, 8.273825, 12.91047], [5.260576, 2.004587, 11.818883], [6.952369, 3.581732, 11.217071], [6.953408, 1.201861, 10.396054], [5.210409, 2.794957, 9.595813], [5.214161, 8.229031, 8.846254], [6.955598, 2.004468, 8.082896], [5.216925, 3.566635, 7.280451], [5.21887, 1.231068, 6.508384], [6.957694, 2.775233, 5.769831], [6.958634, 0.474675, 4.954348], [6.943824, 5.870681, 14.011679], [1.716793, 7.415762, 14.59359], [6.943122, 8.9615, 15.430423], [6.942227, 6.651571, 16.257487], [1.726559, 8.195063, 16.938436], [5.197642, 5.887373, 17.754323], [6.968496, 5.936495, 0.853074], [1.750632, 7.496889, 1.382992], [1.749723, 5.112548, 2.475399], [6.959782, 5.902501, 4.120958], [6.959285, 3.575648, 3.554339], [5.22508, 4.352666, 12.908214], [6.952693, 5.8864, 11.82065], [1.725232, 7.43636, 11.205419], [1.742815, 5.092351, 10.419182], [6.954298, 6.670916, 9.580296], [6.954966, 4.3386, 8.848365], [1.742413, 5.889701, 8.085824], [6.95647, 7.454831, 7.278841], [6.957113, 5.119017, 6.511166], [1.740523, 6.662401, 5.771992], [1.73984, 4.36412, 4.952862]]}}, {"cell": "Σ5(210) tilt boundary with one Mn", "site": "in place of one Ni, 0.2 Å from site 2, 11 neighbours at 2.43–2.70 Å and the next at 3.05, +3.7 µB", "energy_from_the_grain_eV": -0.226, "dft_version": "0.2.0", "k_mesh": [5, 4, 2], "energy_eV": -512435.0499214799, "stress_GPa": [[1.3989, 0.0014, -0.1383], [0.0014, 2.5561, 0.2355], [-0.1383, 0.2355, -0.764]], "total_site_moment_bohr_magnetons": 74.68, "start_made_by": "relaxation in the learned potential PET-OMat", "start_angstrom": {"symbols": ["Ni", "Mn", "Ni", "Ni", "Ni", "Ni", "Ni", "Ni", "Ni", "Ni", "Ni", "Ni", "Ni", "Ni", "Ni", "Ni", "Ni", "Ni", "Ni", "Ni", "Ni", "Ni", "Ni", "Ni", "Ni", "Ni", "Ni", "Ni", "Ni", "Ni", "Ni", "Ni", "Ni", "Ni", "Ni", "Ni", "Ni", "Ni", "Ni", "Ni", "Ni", "Ni", "Ni", "Ni", "Ni", "Ni", "Ni", "Ni", "Ni", "Ni", "Ni", "Ni", "Ni", "Ni", "Ni", "Ni", "Ni", "Ni", "Ni", "Ni", "Ni", "Ni", "Ni", "Ni", "Ni", "Ni", "Ni", "Ni", "Ni", "Ni", "Ni", "Ni", "Ni", "Ni", "Ni", "Ni", "Ni", "Ni", "Ni", "Ni", "Ni", "Ni", "Ni", "Ni", "Ni", "Ni", "Ni", "Ni"], "cell": [[6.9568, 0.0, 0.0], [0.0, 7.777939, 0.0], [-0.028987, 1.490772, 17.769768]], "positions": [[1.661012, 1.901764, 14.014329], [3.466518, 3.467757, 14.380665], [1.730992, 5.034387, 15.399945], [1.726692, 2.72709, 16.227401], [3.463797, 4.253515, 16.910089], [6.941062, 1.956015, 17.767426], [1.753671, 2.005434, 0.82881], [3.490769, 3.560305, 1.38141], [3.485507, 1.215106, 2.474792], [1.742434, 2.028587, 4.124536], [1.741025, 7.481724, 3.560553], [6.948178, 8.19818, 12.898626], [1.733415, 2.044602, 11.837484], [3.474106, 3.60196, 11.279418], [3.475132, 1.251156, 10.427226], [1.742057, 2.829369, 9.607389], [1.738399, 8.262552, 8.862382], [3.4772, 2.033964, 8.090808], [1.739587, 3.594249, 7.289974], [1.738988, 1.257014, 6.518182], [3.479324, 2.797538, 5.774291], [3.480113, 0.493312, 4.960545], [3.464225, 5.858065, 14.005731], [5.207567, 7.381928, 14.554246], [3.464805, 8.918918, 15.395511], [3.464086, 6.606177, 16.236407], [5.191316, 8.146465, 16.933034], [1.72559, 5.840481, 17.752473], [3.490084, 5.891616, 0.844331], [5.226933, 7.456686, 1.381891], [5.22627, 5.102505, 2.47754], [3.481129, 5.917828, 4.124886], [3.480399, 3.594199, 3.55918], [1.669421, 4.380514, 12.886596], [3.474767, 5.923076, 11.833017], [5.202783, 7.489624, 11.246919], [5.212651, 5.135335, 10.419729], [3.475764, 6.720612, 9.606257], [3.476522, 4.372262, 8.864165], [5.215242, 5.923684, 8.09], [3.477893, 7.483796, 7.289529], [3.478568, 5.145504, 6.517581], [5.21871, 6.686195, 5.775594], [5.220016, 4.382119, 4.960298], [5.270157, 1.901079, 14.014657], [6.944332, 3.510085, 14.558327], [5.198399, 5.034885, 15.399043], [5.201283, 2.727152, 16.227208], [6.941609, 4.260321, 16.922951], [3.462787, 1.957236, 17.747156], [5.226845, 2.005224, 0.828981], [6.969151, 3.56411, 1.377853], [6.964064, 1.217249, 2.476406], [5.219834, 2.028606, 4.124403], [5.219626, 7.481777, 3.560548], [3.469457, 8.284324, 12.916874], [5.215203, 2.043832, 11.837251], [6.952216, 3.596924, 11.221509], [6.953779, 1.242232, 10.428362], [5.209772, 2.829266, 9.60733], [5.214818, 8.262367, 8.862323], [6.955575, 2.034217, 8.09484], [5.21645, 3.59444, 7.290104], [5.218193, 1.256834, 6.518318], [6.957334, 2.797069, 5.776492], [6.958474, 0.49397, 4.959636], [6.944503, 5.838458, 14.012481], [1.723878, 7.382835, 14.555338], [6.943041, 8.911822, 15.448191], [6.942561, 6.619829, 16.242935], [1.735848, 8.146443, 16.933332], [5.199933, 5.840709, 17.752457], [6.968825, 5.894949, 0.841368], [1.754637, 7.457066, 1.381883], [1.744866, 5.102073, 2.477651], [6.959487, 5.91736, 4.124081], [6.958883, 3.591684, 3.55897], [5.269731, 4.381095, 12.885741], [6.952413, 5.938871, 11.816921], [1.74553, 7.489656, 11.247618], [1.737881, 5.135242, 10.42042], [6.95455, 6.720882, 9.600853], [6.955084, 4.372899, 8.857324], [1.739092, 5.923532, 8.090041], [6.956484, 7.484674, 7.288954], [6.957062, 5.145673, 6.517616], [1.739562, 6.6862, 5.775542], [1.74031, 4.382037, 4.960363]]}, "relaxed_by_dft_angstrom": {"symbols": ["Ni", "Mn", "Ni", "Ni", "Ni", "Ni", "Ni", "Ni", "Ni", "Ni", "Ni", "Ni", "Ni", "Ni", "Ni", "Ni", "Ni", "Ni", "Ni", "Ni", "Ni", "Ni", "Ni", "Ni", "Ni", "Ni", "Ni", "Ni", "Ni", "Ni", "Ni", "Ni", "Ni", "Ni", "Ni", "Ni", "Ni", "Ni", "Ni", "Ni", "Ni", "Ni", "Ni", "Ni", "Ni", "Ni", "Ni", "Ni", "Ni", "Ni", "Ni", "Ni", "Ni", "Ni", "Ni", "Ni", "Ni", "Ni", "Ni", "Ni", "Ni", "Ni", "Ni", "Ni", "Ni", "Ni", "Ni", "Ni", "Ni", "Ni", "Ni", "Ni", "Ni", "Ni", "Ni", "Ni", "Ni", "Ni", "Ni", "Ni", "Ni", "Ni", "Ni", "Ni", "Ni", "Ni", "Ni", "Ni"], "cell": [[6.9568, 0.0, 0.0], [0.0, 7.777939, 0.0], [-0.028987, 1.490772, 17.769768]], "positions": [[1.628534, 1.887411, 14.01829], [3.467037, 3.45319, 14.321117], [1.734033, 5.037938, 15.398043], [1.723598, 2.725096, 16.228929], [3.463459, 4.248131, 16.90415], [6.940757, 1.955786, 17.774046], [1.75332, 2.006687, 0.830118], [3.490676, 3.559711, 1.379819], [3.485797, 1.21368, 2.472901], [1.742471, 2.02748, 4.124516], [1.741199, 7.480182, 3.56061], [6.947863, 8.191066, 12.890529], [1.736722, 2.050436, 11.843615], [3.473824, 3.601214, 11.279407], [3.474822, 1.252207, 10.429835], [1.743003, 2.828732, 9.607956], [1.738111, 8.262488, 8.865753], [3.477091, 2.032952, 8.092219], [1.739301, 3.593604, 7.291185], [1.73936, 1.256007, 6.519653], [3.479283, 2.797756, 5.775016], [3.48028, 0.492768, 4.960213], [3.465106, 5.889673, 14.006886], [5.21218, 7.383768, 14.555767], [3.464681, 8.91503, 15.391659], [3.463695, 6.600001, 16.2408], [5.187838, 8.142879, 16.935675], [1.723453, 5.839251, 17.754752], [3.490157, 5.891607, 0.847341], [5.224093, 7.456575, 1.381926], [5.226492, 5.099177, 2.476881], [3.481354, 5.915639, 4.122068], [3.481037, 3.589475, 3.558056], [1.641154, 4.40032, 12.86876], [3.474592, 5.921054, 11.83677], [5.197498, 7.489513, 11.251219], [5.212488, 5.134455, 10.420899], [3.475809, 6.71924, 9.60858], [3.47639, 4.373276, 8.864383], [5.215442, 5.92363, 8.090392], [3.478054, 7.482645, 7.290748], [3.478696, 5.144992, 6.517119], [5.21851, 6.686167, 5.775497], [5.219702, 4.381436, 4.959659], [5.303084, 1.886, 14.018314], [6.943846, 3.516704, 14.563124], [5.195378, 5.038333, 15.397869], [5.203977, 2.725045, 16.228757], [6.941605, 4.262511, 16.922977], [3.462369, 1.958557, 17.743083], [5.227047, 2.006735, 0.830028], [6.969177, 3.561086, 1.377344], [6.963995, 1.212921, 2.476633], [5.22026, 2.027481, 4.124568], [5.22075, 7.480125, 3.560628], [3.469837, 8.296578, 12.921759], [5.211932, 2.050006, 11.843112], [6.952322, 3.594797, 11.214602], [6.953464, 1.241777, 10.435664], [5.208732, 2.828666, 9.607708], [5.214875, 8.262537, 8.865728], [6.955573, 2.03312, 8.097045], [5.21675, 3.593607, 7.291162], [5.218027, 1.25603, 6.519668], [6.957707, 2.796463, 5.77726], [6.958678, 0.493544, 4.959534], [6.944166, 5.842867, 14.017256], [1.719256, 7.384213, 14.555747], [6.943274, 8.906233, 15.466202], [6.942214, 6.62169, 16.247498], [1.738765, 8.142839, 16.935711], [5.201348, 5.839298, 17.754786], [6.968438, 5.896569, 0.84676], [1.757288, 7.456459, 1.381947], [1.744979, 5.09923, 2.476889], [6.959775, 5.916138, 4.123207], [6.95941, 3.59088, 3.559448], [5.298325, 4.399669, 12.867336], [6.952308, 5.94524, 11.814671], [1.750289, 7.489596, 11.251764], [1.737351, 5.134599, 10.421393], [6.954401, 6.724192, 9.600961], [6.954973, 4.373504, 8.857545], [1.738853, 5.923617, 8.090388], [6.956436, 7.484052, 7.289472], [6.957079, 5.144927, 6.517372], [1.740078, 6.686163, 5.77551], [1.740887, 4.381436, 4.959661]]}}, {"cell": "Σ5(210) tilt boundary with one Mn", "site": "in place of one Ni, 0.0 Å from site 4, with like sites only 2.48 Å apart, 12 neighbours at 2.41–2.60 Å and the next at 3.33, +3.5 µB", "energy_from_the_grain_eV": -0.011, "dft_version": "0.2.0", "k_mesh": [5, 4, 2], "energy_eV": -512434.8334115897, "stress_GPa": [[1.4895, -0.0006, -0.1335], [-0.0006, 2.6438, -0.0633], [-0.1335, -0.0633, -1.0416]], "total_site_moment_bohr_magnetons": 74.48, "start_made_by": "relaxation in the learned potential PET-OMat", "start_angstrom": {"symbols": ["Ni", "Ni", "Mn", "Ni", "Ni", "Ni", "Ni", "Ni", "Ni", "Ni", "Ni", "Ni", "Ni", "Ni", "Ni", "Ni", "Ni", "Ni", "Ni", "Ni", "Ni", "Ni", "Ni", "Ni", "Ni", "Ni", "Ni", "Ni", "Ni", "Ni", "Ni", "Ni", "Ni", "Ni", "Ni", "Ni", "Ni", "Ni", "Ni", "Ni", "Ni", "Ni", "Ni", "Ni", "Ni", "Ni", "Ni", "Ni", "Ni", "Ni", "Ni", "Ni", "Ni", "Ni", "Ni", "Ni", "Ni", "Ni", "Ni", "Ni", "Ni", "Ni", "Ni", "Ni", "Ni", "Ni", "Ni", "Ni", "Ni", "Ni", "Ni", "Ni", "Ni", "Ni", "Ni", "Ni", "Ni", "Ni", "Ni", "Ni", "Ni", "Ni", "Ni", "Ni", "Ni", "Ni", "Ni", "Ni"], "cell": [[6.9568, 0.0, 0.0], [0.0, 7.777939, 0.0], [-0.028987, 1.490772, 17.769768]], "positions": [[1.725663, 2.01686, 14.001867], [3.489149, 3.540258, 14.532897], [1.724948, 5.07565, 15.379573], [1.724542, 2.76545, 16.239536], [3.474093, 4.299196, 16.930151], [6.939944, 1.996931, 17.755063], [1.750546, 2.044699, 0.836038], [3.489332, 3.604936, 1.379678], [3.479831, 1.22339, 2.477866], [1.741721, 2.009407, 4.1316], [1.741594, 7.462066, 3.555361], [6.946662, 8.243627, 12.908164], [1.735192, 1.989583, 11.821833], [3.473055, 3.558195, 11.248063], [3.477245, 1.207623, 10.420564], [1.737031, 2.794079, 9.60421], [1.737504, 8.228187, 8.861789], [3.477609, 2.001908, 8.090193], [1.738992, 3.565073, 7.28922], [1.739418, 1.229952, 6.519118], [3.47974, 2.772834, 5.775784], [3.479212, 0.471968, 4.96017], [3.496705, 5.885047, 13.990097], [5.204951, 7.441589, 14.575632], [3.454393, 8.971736, 15.404755], [3.469391, 6.665342, 16.232542], [5.20245, 8.208734, 16.934717], [1.723107, 5.885387, 17.756361], [3.49004, 5.931127, 0.842692], [5.229405, 7.491876, 1.383985], [5.224551, 5.110557, 2.47587], [3.482732, 5.898812, 4.13027], [3.479022, 3.57317, 3.558409], [1.730361, 4.352533, 12.888184], [3.469431, 5.881112, 11.811019], [5.213784, 7.447015, 11.255158], [5.214449, 5.097379, 10.416488], [3.476746, 6.686054, 9.600732], [3.477339, 4.338294, 8.859127], [5.216537, 5.891951, 8.088706], [3.477864, 7.454887, 7.288054], [3.479017, 5.118547, 6.517902], [5.21862, 6.661806, 5.776087], [5.219261, 4.35997, 4.959448], [5.205127, 1.952043, 14.004722], [6.921195, 3.540796, 14.533214], [5.204191, 5.080097, 15.406648], [5.203135, 2.770699, 16.228811], [6.930595, 4.298927, 16.931255], [3.463596, 1.997595, 17.754716], [5.229491, 2.03932, 0.86678], [6.969845, 3.605443, 1.38043], [6.9698, 1.222176, 2.477812], [5.220444, 2.0101, 4.126719], [5.218929, 7.463438, 3.560814], [3.471884, 8.243331, 12.907843], [5.2135, 1.999055, 11.82394], [6.95385, 3.558124, 11.247001], [6.951929, 1.207544, 10.420719], [5.215111, 2.794323, 9.603321], [5.215962, 8.227561, 8.860663], [6.955473, 2.002139, 8.090489], [5.217244, 3.565346, 7.288572], [5.218035, 1.229536, 6.517327], [6.957192, 2.772741, 5.77607], [6.959326, 0.471823, 4.959556], [6.911945, 5.885658, 13.989781], [1.726637, 7.444341, 14.52388], [6.953548, 8.971716, 15.405542], [6.936716, 6.665368, 16.232514], [1.724543, 8.176113, 16.924746], [5.201794, 5.888106, 17.755008], [6.968657, 5.931538, 0.842732], [1.751645, 7.492124, 1.373585], [1.746353, 5.117759, 2.487775], [6.957936, 5.899219, 4.129631], [6.959917, 3.573465, 3.558795], [5.209328, 4.346869, 12.894859], [6.95787, 5.880544, 11.81116], [1.734866, 7.448537, 11.251982], [1.736304, 5.098035, 10.410096], [6.953859, 6.685987, 9.600913], [6.954669, 4.338366, 8.859065], [1.737959, 5.892456, 8.086808], [6.956688, 7.45513, 7.287976], [6.956921, 5.118695, 6.517473], [1.740032, 6.662655, 5.773919], [1.74101, 4.360714, 4.961231]]}, "relaxed_by_dft_angstrom": {"symbols": ["Ni", "Ni", "Mn", "Ni", "Ni", "Ni", "Ni", "Ni", "Ni", "Ni", "Ni", "Ni", "Ni", "Ni", "Ni", "Ni", "Ni", "Ni", "Ni", "Ni", "Ni", "Ni", "Ni", "Ni", "Ni", "Ni", "Ni", "Ni", "Ni", "Ni", "Ni", "Ni", "Ni", "Ni", "Ni", "Ni", "Ni", "Ni", "Ni", "Ni", "Ni", "Ni", "Ni", "Ni", "Ni", "Ni", "Ni", "Ni", "Ni", "Ni", "Ni", "Ni", "Ni", "Ni", "Ni", "Ni", "Ni", "Ni", "Ni", "Ni", "Ni", "Ni", "Ni", "Ni", "Ni", "Ni", "Ni", "Ni", "Ni", "Ni", "Ni", "Ni", "Ni", "Ni", "Ni", "Ni", "Ni", "Ni", "Ni", "Ni", "Ni", "Ni", "Ni", "Ni", "Ni", "Ni", "Ni", "Ni"], "cell": [[6.9568, 0.0, 0.0], [0.0, 7.777939, 0.0], [-0.028987, 1.490772, 17.769768]], "positions": [[1.725887, 2.034416, 14.008772], [3.504423, 3.538311, 14.527633], [1.725005, 5.069422, 15.369947], [1.724199, 2.754112, 16.247068], [3.486774, 4.292143, 16.937205], [6.940511, 1.990552, 17.754519], [1.750823, 2.045179, 0.834971], [3.49301, 3.60046, 1.383574], [3.482336, 1.222464, 2.475494], [1.74225, 2.010694, 4.128301], [1.741722, 7.461901, 3.554687], [6.943901, 8.255498, 12.905065], [1.735422, 1.993424, 11.825658], [3.47362, 3.556404, 11.244819], [3.475283, 1.206834, 10.422314], [1.736888, 2.794263, 9.604685], [1.737496, 8.22797, 8.86187], [3.47707, 2.002127, 8.090423], [1.738983, 3.565428, 7.289499], [1.739606, 1.229724, 6.518336], [3.479632, 2.772595, 5.776728], [3.478909, 0.472932, 4.958921], [3.514135, 5.896204, 13.987811], [5.204513, 7.448532, 14.578249], [3.450168, 8.968678, 15.401845], [3.476914, 6.670034, 16.239645], [5.20221, 8.215189, 16.935005], [1.722946, 5.884054, 17.766971], [3.48794, 5.92888, 0.850115], [5.229728, 7.486248, 1.388118], [5.225059, 5.107021, 2.477624], [3.482804, 5.900567, 4.129335], [3.479202, 3.574578, 3.561922], [1.731425, 4.351857, 12.869503], [3.465499, 5.880867, 11.810896], [5.21347, 7.444371, 11.256819], [5.214504, 5.096334, 10.420491], [3.476503, 6.686535, 9.600904], [3.477977, 4.33887, 8.85918], [5.216527, 5.892685, 8.089844], [3.478257, 7.455456, 7.288359], [3.479366, 5.11884, 6.517601], [5.218603, 6.662513, 5.776894], [5.219507, 4.361867, 4.959223], [5.204369, 1.94827, 13.999297], [6.905357, 3.537999, 14.527926], [5.203714, 5.079113, 15.410511], [5.202746, 2.763161, 16.224776], [6.917702, 4.292246, 16.937344], [3.462155, 1.990463, 17.754533], [5.229041, 2.030065, 0.863246], [6.966293, 3.600373, 1.383569], [6.967707, 1.222749, 2.475499], [5.220547, 2.011559, 4.126288], [5.220214, 7.463736, 3.56351], [3.474328, 8.254612, 12.904956], [5.213761, 2.002791, 11.818337], [6.953206, 3.556562, 11.245061], [6.953589, 1.206942, 10.422285], [5.215352, 2.79379, 9.599787], [5.21594, 8.227811, 8.863061], [6.955967, 2.002114, 8.090378], [5.217381, 3.565931, 7.288406], [5.218007, 1.229598, 6.517135], [6.957526, 2.77262, 5.776726], [6.96014, 0.472985, 4.958939], [6.89439, 5.89666, 13.987733], [1.726826, 7.4467, 14.502197], [6.957101, 8.968505, 15.401809], [6.928464, 6.670032, 16.239808], [1.723841, 8.165802, 16.922898], [5.201299, 5.893985, 17.761695], [6.97038, 5.928839, 0.850053], [1.751204, 7.488845, 1.37237], [1.746371, 5.114351, 2.493452], [6.958465, 5.9005, 4.129381], [6.96109, 3.574545, 3.561962], [5.208804, 4.353699, 12.887744], [6.962205, 5.881035, 11.811307], [1.734995, 7.448717, 11.255574], [1.735993, 5.097871, 10.407633], [6.954224, 6.686471, 9.601026], [6.953854, 4.338838, 8.85917], [1.738164, 5.89286, 8.085713], [6.956523, 7.455399, 7.288391], [6.956654, 5.118842, 6.517635], [1.740208, 6.663576, 5.773369], [1.741124, 4.361759, 4.962529]]}}, {"cell": "clean Σ9(221) tilt boundary", "dft_version": "0.2.0", "k_mesh": [5, 5, 2], "energy_eV": -561138.5082560682, "stress_GPa": [[1.4584, -0.0, 0.0], [-0.0, -0.1694, -0.0], [0.0, -0.0, -0.5328]], "total_site_moment_bohr_magnetons": 76.3, "start_made_by": "relaxation in the learned potential PET-OMat", "start_angstrom": {"symbols": ["Ni", "Ni", "Ni", "Ni", "Ni", "Ni", "Ni", "Ni", "Ni", "Ni", "Ni", "Ni", "Ni", "Ni", "Ni", "Ni", "Ni", "Ni", "Ni", "Ni", "Ni", "Ni", "Ni", "Ni", "Ni", "Ni", "Ni", "Ni", "Ni", "Ni", "Ni", "Ni", "Ni", "Ni", "Ni", "Ni", "Ni", "Ni", "Ni", "Ni", "Ni", "Ni", "Ni", "Ni", "Ni", "Ni", "Ni", "Ni", "Ni", "Ni", "Ni", "Ni", "Ni", "Ni", "Ni", "Ni", "Ni", "Ni", "Ni", "Ni", "Ni", "Ni", "Ni", "Ni", "Ni", "Ni", "Ni", "Ni", "Ni", "Ni", "Ni", "Ni", "Ni", "Ni", "Ni", "Ni", "Ni", "Ni", "Ni", "Ni", "Ni", "Ni", "Ni", "Ni", "Ni", "Ni", "Ni", "Ni", "Ni", "Ni", "Ni", "Ni", "Ni", "Ni", "Ni", "Ni"], "cell": [[7.378801, -0.0, -0.0], [0.0, 7.378801, -0.0], [0.0, 0.0, 19.057389]], "positions": [[3.07473, 4.954453, 14.376013], [4.304531, 1.265053, 15.427289], [3.07473, 3.251976, 15.909833], [4.304531, 5.379614, 16.408877], [3.07473, 7.372618, 17.054974], [4.304531, 2.057032, 17.678856], [3.07473, 4.133414, 18.191449], [4.304531, 6.157367, 18.790021], [0.61513, 0.814702, 0.331964], [1.84493, 2.904012, 0.885254], [0.61513, 4.940148, 1.484586], [1.84493, 6.964101, 2.083158], [0.61513, 1.661682, 2.595752], [1.84493, 3.724896, 3.219634], [0.61513, 5.717901, 3.86573], [1.84493, 0.466738, 4.364774], [1.84493, 6.941376, 13.893469], [3.07473, 1.690213, 13.394425], [1.84493, 3.683218, 12.748328], [3.07473, 5.746432, 12.124446], [1.84493, 0.444014, 11.611853], [3.07473, 2.467966, 11.013281], [1.84493, 4.504102, 10.413949], [3.07473, 6.593412, 9.860659], [1.84493, 1.250748, 9.261327], [3.07473, 3.2747, 8.662755], [1.84493, 5.351082, 8.150161], [3.07473, 0.035496, 7.526279], [1.84493, 2.0285, 6.880183], [3.07473, 4.156139, 6.381139], [1.84493, 6.143061, 5.898594], [3.07473, 2.453661, 4.847318], [5.534331, 4.954453, 14.376013], [6.764131, 1.265053, 15.427289], [5.534331, 3.251976, 15.909833], [6.764131, 5.379614, 16.408877], [5.534331, 7.372618, 17.054974], [6.764131, 2.057032, 17.678856], [5.534331, 4.133414, 18.191449], [6.764131, 6.157367, 18.790021], [3.07473, 0.814702, 0.331964], [4.304531, 2.904012, 0.885254], [3.07473, 4.940148, 1.484586], [4.304531, 6.964101, 2.083158], [3.07473, 1.661682, 2.595752], [4.304531, 3.724896, 3.219634], [3.07473, 5.717901, 3.86573], [4.304531, 0.466738, 4.364774], [4.304531, 6.941376, 13.893469], [5.534331, 1.690213, 13.394425], [4.304531, 3.683218, 12.748328], [5.534331, 5.746432, 12.124446], [4.304531, 0.444014, 11.611853], [5.534331, 2.467966, 11.013281], [4.304531, 4.504102, 10.413949], [5.534331, 6.593412, 9.860659], [4.304531, 1.250748, 9.261327], [5.534331, 3.2747, 8.662755], [4.304531, 5.351082, 8.150161], [5.534331, 0.035496, 7.526279], [4.304531, 2.0285, 6.880183], [5.534331, 4.156139, 6.381139], [4.304531, 6.143061, 5.898594], [5.534331, 2.453661, 4.847318], [0.61513, 4.954453, 14.376013], [1.84493, 1.265053, 15.427289], [0.61513, 3.251976, 15.909833], [1.84493, 5.379614, 16.408877], [0.61513, 7.372618, 17.054974], [1.84493, 2.057032, 17.678856], [0.61513, 4.133414, 18.191449], [1.84493, 6.157367, 18.790021], [5.534331, 0.814702, 0.331964], [6.764131, 2.904012, 0.885254], [5.534331, 4.940148, 1.484586], [6.764131, 6.964101, 2.083158], [5.534331, 1.661682, 2.595752], [6.764131, 3.724896, 3.219634], [5.534331, 5.717901, 3.86573], [6.764131, 0.466738, 4.364774], [6.764131, 6.941376, 13.893469], [0.61513, 1.690213, 13.394425], [6.764131, 3.683218, 12.748328], [0.61513, 5.746432, 12.124446], [6.764131, 0.444014, 11.611853], [0.61513, 2.467966, 11.013281], [6.764131, 4.504102, 10.413949], [0.61513, 6.593412, 9.860659], [6.764131, 1.250748, 9.261327], [0.61513, 3.2747, 8.662755], [6.764131, 5.351082, 8.150161], [0.61513, 0.035496, 7.526279], [6.764131, 2.0285, 6.880183], [0.61513, 4.156139, 6.381139], [6.764131, 6.143061, 5.898594], [0.61513, 2.453661, 4.847318]]}, "relaxed_by_dft_angstrom": {"symbols": ["Ni", "Ni", "Ni", "Ni", "Ni", "Ni", "Ni", "Ni", "Ni", "Ni", "Ni", "Ni", "Ni", "Ni", "Ni", "Ni", "Ni", "Ni", "Ni", "Ni", "Ni", "Ni", "Ni", "Ni", "Ni", "Ni", "Ni", "Ni", "Ni", "Ni", "Ni", "Ni", "Ni", "Ni", "Ni", "Ni", "Ni", "Ni", "Ni", "Ni", "Ni", "Ni", "Ni", "Ni", "Ni", "Ni", "Ni", "Ni", "Ni", "Ni", "Ni", "Ni", "Ni", "Ni", "Ni", "Ni", "Ni", "Ni", "Ni", "Ni", "Ni", "Ni", "Ni", "Ni", "Ni", "Ni", "Ni", "Ni", "Ni", "Ni", "Ni", "Ni", "Ni", "Ni", "Ni", "Ni", "Ni", "Ni", "Ni", "Ni", "Ni", "Ni", "Ni", "Ni", "Ni", "Ni", "Ni", "Ni", "Ni", "Ni", "Ni", "Ni", "Ni", "Ni", "Ni", "Ni"], "cell": [[7.378801, 0.0, 0.0], [0.0, 7.378801, 0.0], [0.0, 0.0, 19.057389]], "positions": [[3.07473, 4.957067, 14.374823], [4.304531, 1.267666, 15.428479], [3.07473, 3.258985, 15.918489], [4.304531, 5.375549, 16.419784], [3.07473, 7.376169, 17.06123], [4.304531, 2.056796, 17.678115], [3.07473, 4.130511, 18.196071], [4.304531, 6.160526, 18.795124], [0.61513, 0.817953, 0.330651], [1.84493, 2.90076, 0.886568], [0.61513, 4.936989, 1.479484], [1.84493, 6.967003, 2.078536], [0.61513, 1.661918, 2.596492], [1.84493, 3.721346, 3.213377], [0.61513, 5.721965, 3.854824], [1.84493, 0.459728, 4.356119], [1.84493, 6.948386, 13.884813], [3.07473, 1.686149, 13.383518], [1.84493, 3.686769, 12.742072], [3.07473, 5.746197, 12.125187], [1.84493, 0.441111, 11.607231], [3.07473, 2.471125, 11.008178], [1.84493, 4.507354, 10.415262], [3.07473, 6.590161, 9.859345], [1.84493, 1.247589, 9.266429], [3.07473, 3.277603, 8.667377], [1.84493, 5.351318, 8.149421], [3.07473, 0.031945, 7.532536], [1.84493, 2.032565, 6.891089], [3.07473, 4.149129, 6.389794], [1.84493, 6.140448, 5.899784], [3.07473, 2.451047, 4.846129], [5.534331, 4.957067, 14.374823], [6.764131, 1.267666, 15.428479], [5.534331, 3.258985, 15.918489], [6.764131, 5.375549, 16.419784], [5.534331, 7.376169, 17.06123], [6.764131, 2.056796, 17.678115], [5.534331, 4.130511, 18.196071], [6.764131, 6.160526, 18.795124], [3.07473, 0.817953, 0.330651], [4.304531, 2.90076, 0.886568], [3.07473, 4.936989, 1.479484], [4.304531, 6.967003, 2.078536], [3.07473, 1.661918, 2.596492], [4.304531, 3.721346, 3.213377], [3.07473, 5.721965, 3.854824], [4.304531, 0.459728, 4.356119], [4.304531, 6.948386, 13.884813], [5.534331, 1.686149, 13.383518], [4.304531, 3.686769, 12.742072], [5.534331, 5.746197, 12.125187], [4.304531, 0.441111, 11.607231], [5.534331, 2.471125, 11.008178], [4.304531, 4.507354, 10.415262], [5.534331, 6.590161, 9.859345], [4.304531, 1.247589, 9.266429], [5.534331, 3.277603, 8.667377], [4.304531, 5.351318, 8.149421], [5.534331, 0.031945, 7.532536], [4.304531, 2.032565, 6.891089], [5.534331, 4.149129, 6.389794], [4.304531, 6.140448, 5.899784], [5.534331, 2.451047, 4.846129], [0.61513, 4.957067, 14.374823], [1.84493, 1.267666, 15.428479], [0.61513, 3.258985, 15.918489], [1.84493, 5.375549, 16.419784], [0.61513, 7.376169, 17.06123], [1.84493, 2.056796, 17.678115], [0.61513, 4.130511, 18.196071], [1.84493, 6.160526, 18.795124], [5.534331, 0.817953, 0.330651], [6.764131, 2.90076, 0.886568], [5.534331, 4.936989, 1.479484], [6.764131, 6.967003, 2.078536], [5.534331, 1.661918, 2.596492], [6.764131, 3.721346, 3.213377], [5.534331, 5.721965, 3.854824], [6.764131, 0.459728, 4.356119], [6.764131, 6.948386, 13.884813], [0.61513, 1.686149, 13.383518], [6.764131, 3.686769, 12.742072], [0.61513, 5.746197, 12.125187], [6.764131, 0.441111, 11.607231], [0.61513, 2.471125, 11.008178], [6.764131, 4.507354, 10.415262], [0.61513, 6.590161, 9.859345], [6.764131, 1.247589, 9.266429], [0.61513, 3.277603, 8.667377], [6.764131, 5.351318, 8.149421], [0.61513, 0.031945, 7.532536], [6.764131, 2.032565, 6.891089], [0.61513, 4.149129, 6.389794], [6.764131, 6.140448, 5.899784], [0.61513, 2.451047, 4.846129]]}}, {"cell": "Σ9(221) tilt boundary with one Mn", "site": "in place of one Ni, 0.2 Å from site 2, with like sites only 2.46 Å apart, 11 neighbours at 2.32–2.75 Å and the next at 3.20, +3.5 µB", "energy_from_the_grain_eV": -0.126, "dft_version": "0.2.0", "k_mesh": [5, 5, 2], "energy_eV": -559197.9881811136, "stress_GPa": [[1.0052, -0.0, -0.0], [-0.0, -0.8043, 0.1918], [-0.0, 0.1918, -0.9202]], "total_site_moment_bohr_magnetons": 78.7, "start_made_by": "relaxation in the learned potential PET-OMat", "start_angstrom": {"symbols": ["Ni", "Ni", "Ni", "Ni", "Ni", "Ni", "Ni", "Ni", "Ni", "Ni", "Ni", "Ni", "Ni", "Ni", "Ni", "Ni", "Ni", "Ni", "Ni", "Ni", "Ni", "Ni", "Ni", "Ni", "Ni", "Ni", "Ni", "Ni", "Ni", "Ni", "Ni", "Ni", "Ni", "Ni", "Ni", "Ni", "Ni", "Ni", "Ni", "Ni", "Ni", "Ni", "Ni", "Ni", "Ni", "Ni", "Ni", "Ni", "Ni", "Ni", "Ni", "Ni", "Ni", "Ni", "Ni", "Ni", "Ni", "Ni", "Ni", "Ni", "Ni", "Ni", "Ni", "Ni", "Ni", "Ni", "Mn", "Ni", "Ni", "Ni", "Ni", "Ni", "Ni", "Ni", "Ni", "Ni", "Ni", "Ni", "Ni", "Ni", "Ni", "Ni", "Ni", "Ni", "Ni", "Ni", "Ni", "Ni", "Ni", "Ni", "Ni", "Ni", "Ni", "Ni", "Ni", "Ni"], "cell": [[7.378801, 0.0, 0.0], [0.0, 7.378801, 0.0], [0.0, 0.0, 19.057389]], "positions": [[3.067696, 4.976595, 14.390183], [4.305475, 1.238907, 15.452455], [3.082766, 3.242842, 15.916447], [4.305475, 5.368643, 16.43458], [3.083036, 7.369736, 17.104588], [4.305475, 2.051236, 17.692462], [3.075216, 4.119791, 18.199682], [4.305475, 6.143073, 18.819143], [0.616074, 0.814109, 0.335901], [1.843953, 2.897497, 0.886527], [0.616074, 4.929336, 1.497628], [1.844697, 6.961186, 2.089914], [0.616074, 1.660358, 2.599481], [1.845991, 3.714993, 3.223723], [0.616074, 5.715534, 3.867029], [1.845341, 0.459902, 4.359393], [1.858762, 6.979052, 13.821653], [3.079445, 1.713536, 13.40472], [1.837005, 3.705675, 12.770223], [3.077723, 5.752963, 12.120706], [1.848146, 0.46538, 11.591626], [3.074922, 2.493548, 11.021934], [1.84685, 4.51882, 10.416943], [3.076977, 6.603941, 9.86019], [1.84622, 1.267129, 9.270029], [3.076062, 3.291685, 8.671491], [1.846514, 5.362417, 8.150465], [3.075934, 0.046374, 7.538638], [1.845821, 2.046893, 6.899733], [3.076214, 4.158267, 6.389348], [1.845979, 6.150899, 5.907809], [3.075828, 2.447775, 4.857025], [5.543253, 4.976595, 14.390183], [6.743314, 1.195333, 15.44312], [5.528183, 3.242842, 15.916447], [6.760061, 5.373522, 16.436431], [5.527913, 7.369736, 17.104588], [6.769138, 2.05541, 17.674302], [5.535733, 4.119791, 18.199682], [6.766707, 6.144554, 18.81334], [3.076669, 0.809591, 0.350972], [4.305475, 2.896249, 0.896781], [3.074294, 4.927237, 1.493981], [4.305475, 6.959962, 2.093564], [3.074841, 1.660744, 2.605482], [4.305475, 3.716387, 3.225689], [3.075854, 5.717086, 3.867586], [4.305475, 0.45998, 4.361849], [4.305475, 6.956171, 13.878715], [5.531504, 1.713536, 13.40472], [4.305475, 3.709318, 12.753823], [5.533227, 5.752963, 12.120706], [4.305475, 0.460013, 11.616379], [5.536028, 2.493548, 11.021934], [4.305475, 4.519326, 10.416225], [5.533973, 6.603941, 9.86019], [4.305475, 1.265042, 9.278238], [5.534887, 3.291685, 8.671491], [4.305475, 5.362953, 8.152368], [5.535015, 0.046374, 7.538638], [4.305475, 2.045504, 6.902233], [5.534735, 4.158267, 6.389348], [4.305475, 6.151139, 5.909291], [5.535122, 2.447775, 4.857025], [0.616074, 5.068057, 14.366883], [1.867636, 1.195333, 15.44312], [0.616074, 3.22991, 15.752517], [1.850888, 5.373522, 16.436431], [0.616074, 7.364671, 17.087431], [1.841812, 2.05541, 17.674302], [0.616074, 4.117725, 18.17696], [1.844242, 6.144554, 18.81334], [5.53428, 0.809591, 0.350972], [6.766996, 2.897497, 0.886527], [5.536656, 4.927237, 1.493981], [6.766252, 6.961186, 2.089914], [5.536108, 1.660744, 2.605482], [6.764958, 3.714993, 3.223723], [5.535096, 5.717086, 3.867586], [6.765608, 0.459902, 4.359393], [6.752187, 6.979052, 13.821653], [0.616074, 1.690929, 13.398681], [6.773945, 3.705675, 12.770223], [0.616074, 5.762915, 12.098126], [6.762803, 0.46538, 11.591626], [0.616074, 2.493426, 11.02027], [6.764099, 4.51882, 10.416943], [0.616074, 6.606477, 9.848998], [6.764729, 1.267129, 9.270029], [0.616074, 3.293126, 8.67129], [6.764435, 5.362417, 8.150465], [0.616074, 0.047299, 7.53396], [6.765129, 2.046893, 6.899733], [0.616074, 4.15782, 6.387957], [6.76497, 6.150899, 5.907809], [0.616074, 2.447174, 4.854458]]}, "relaxed_by_dft_angstrom": {"symbols": ["Ni", "Ni", "Ni", "Ni", "Ni", "Ni", "Ni", "Ni", "Ni", "Ni", "Ni", "Ni", "Ni", "Ni", "Ni", "Ni", "Ni", "Ni", "Ni", "Ni", "Ni", "Ni", "Ni", "Ni", "Ni", "Ni", "Ni", "Ni", "Ni", "Ni", "Ni", "Ni", "Ni", "Ni", "Ni", "Ni", "Ni", "Ni", "Ni", "Ni", "Ni", "Ni", "Ni", "Ni", "Ni", "Ni", "Ni", "Ni", "Ni", "Ni", "Ni", "Ni", "Ni", "Ni", "Ni", "Ni", "Ni", "Ni", "Ni", "Ni", "Ni", "Ni", "Ni", "Ni", "Ni", "Ni", "Mn", "Ni", "Ni", "Ni", "Ni", "Ni", "Ni", "Ni", "Ni", "Ni", "Ni", "Ni", "Ni", "Ni", "Ni", "Ni", "Ni", "Ni", "Ni", "Ni", "Ni", "Ni", "Ni", "Ni", "Ni", "Ni", "Ni", "Ni", "Ni", "Ni"], "cell": [[7.378801, 0.0, 0.0], [0.0, 7.378801, 0.0], [0.0, 0.0, 19.057389]], "positions": [[3.062941, 4.98044, 14.397244], [4.305475, 1.226497, 15.457725], [3.09437, 3.23352, 15.92024], [4.305475, 5.358721, 16.439718], [3.088452, 7.365233, 17.112662], [4.305475, 2.047247, 17.696212], [3.072439, 4.115645, 18.199662], [4.305475, 6.136526, 18.823363], [0.616074, 0.810637, 0.334778], [1.842607, 2.893709, 0.88742], [0.616074, 4.928646, 1.499859], [1.844287, 6.958628, 2.092517], [0.616074, 1.656296, 2.598715], [1.845993, 3.712, 3.224134], [0.616074, 5.71108, 3.868464], [1.845258, 0.460039, 4.360047], [1.861795, 6.985647, 13.804948], [3.078798, 1.72273, 13.412094], [1.832238, 3.710633, 12.777576], [3.079764, 5.755316, 12.117161], [1.850407, 0.470045, 11.586275], [3.074323, 2.498245, 11.026118], [1.846035, 4.521691, 10.41677], [3.077956, 6.608263, 9.858617], [1.846543, 1.271872, 9.26778], [3.076139, 3.294508, 8.671122], [1.846933, 5.36507, 8.149754], [3.076215, 0.049951, 7.539555], [1.845972, 2.051208, 6.899072], [3.076108, 4.160987, 6.388316], [1.846638, 6.153804, 5.908018], [3.075833, 2.447124, 4.858012], [5.548009, 4.98044, 14.397244], [6.733454, 1.164429, 15.445315], [5.51658, 3.23352, 15.92024], [6.759044, 5.378115, 16.436969], [5.522497, 7.365233, 17.112662], [6.770897, 2.053477, 17.675011], [5.538511, 4.115645, 18.199662], [6.765354, 6.141531, 18.815044], [3.077423, 0.804202, 0.353361], [4.305475, 2.89276, 0.896936], [3.07253, 4.923704, 1.496125], [4.305475, 6.956689, 2.096089], [3.075049, 1.658405, 2.606236], [4.305475, 3.713863, 3.226267], [3.076146, 5.713545, 3.870348], [4.305475, 0.459626, 4.362868], [4.305475, 6.955079, 13.876835], [5.532151, 1.72273, 13.412094], [4.305475, 3.716953, 12.757058], [5.531185, 5.755316, 12.117161], [4.305475, 0.466091, 11.619945], [5.536627, 2.498245, 11.026118], [4.305475, 4.521004, 10.415835], [5.532993, 6.608263, 9.858617], [4.305475, 1.269823, 9.279684], [5.53481, 3.294508, 8.671122], [4.305475, 5.364796, 8.152418], [5.534734, 0.049951, 7.539555], [4.305475, 2.048767, 6.902578], [5.534842, 4.160987, 6.388316], [4.305475, 6.15388, 5.910405], [5.535117, 2.447124, 4.858012], [0.616074, 5.10829, 14.359564], [1.877495, 1.164429, 15.445315], [0.616074, 3.213223, 15.693218], [1.851905, 5.378115, 16.436969], [0.616074, 7.363764, 17.090636], [1.840052, 2.053477, 17.675011], [0.616074, 4.118422, 18.174347], [1.845596, 6.141531, 18.815044], [5.533526, 0.804202, 0.353361], [6.768343, 2.893709, 0.88742], [5.53842, 4.923704, 1.496125], [6.766662, 6.958628, 2.092517], [5.5359, 1.658405, 2.606236], [6.764956, 3.712, 3.224134], [5.534803, 5.713545, 3.870348], [6.765691, 0.460039, 4.360047], [6.749154, 6.985647, 13.804948], [0.616074, 1.687062, 13.399901], [6.778711, 3.710633, 12.777576], [0.616074, 5.768717, 12.087831], [6.760542, 0.470045, 11.586275], [0.616074, 2.49526, 11.021932], [6.764915, 4.521691, 10.41677], [0.616074, 6.611539, 9.843956], [6.764406, 1.271872, 9.26778], [0.616074, 3.29581, 8.670473], [6.764016, 5.36507, 8.149754], [0.616074, 0.051085, 7.531881], [6.764978, 2.051208, 6.899072], [0.616074, 4.160978, 6.386642], [6.764311, 6.153804, 5.908018], [0.616074, 2.446952, 4.854596]]}}, {"cell": "Σ9(221) tilt boundary with one Mn", "site": "in place of one Ni, 0.1 Å from site 6, with like sites only 2.45 Å apart, 12 neighbours at 2.47–2.54 Å and the next at 3.39, +3.5 µB", "energy_from_the_grain_eV": -0.102, "dft_version": "0.2.0", "k_mesh": [5, 5, 2], "energy_eV": -559197.9638145849, "stress_GPa": [[0.8883, -0.0, -0.0], [-0.0, -0.6604, 0.1668], [-0.0, 0.1668, -0.9284]], "total_site_moment_bohr_magnetons": 78.72, "start_made_by": "relaxation in the learned potential PET-OMat", "start_angstrom": {"symbols": ["Ni", "Ni", "Ni", "Ni", "Ni", "Ni", "Ni", "Ni", "Ni", "Ni", "Ni", "Ni", "Ni", "Ni", "Ni", "Ni", "Ni", "Ni", "Ni", "Ni", "Ni", "Ni", "Ni", "Ni", "Ni", "Ni", "Ni", "Ni", "Ni", "Ni", "Ni", "Ni", "Ni", "Ni", "Ni", "Ni", "Ni", "Ni", "Ni", "Ni", "Ni", "Ni", "Ni", "Ni", "Ni", "Ni", "Ni", "Ni", "Ni", "Ni", "Ni", "Ni", "Mn", "Ni", "Ni", "Ni", "Ni", "Ni", "Ni", "Ni", "Ni", "Ni", "Ni", "Ni", "Ni", "Ni", "Ni", "Ni", "Ni", "Ni", "Ni", "Ni", "Ni", "Ni", "Ni", "Ni", "Ni", "Ni", "Ni", "Ni", "Ni", "Ni", "Ni", "Ni", "Ni", "Ni", "Ni", "Ni", "Ni", "Ni", "Ni", "Ni", "Ni", "Ni", "Ni", "Ni"], "cell": [[7.378801, 0.0, 0.0], [0.0, 7.378801, 0.0], [0.0, 0.0, 19.057389]], "positions": [[3.072325, 4.946964, 14.379421], [4.305475, 1.271235, 15.447082], [3.073607, 3.254816, 15.928673], [4.305475, 5.368393, 16.426521], [3.076992, 7.370774, 17.070154], [4.305475, 2.05593, 17.689641], [3.075431, 4.129207, 18.203792], [4.305475, 6.15794, 18.802936], [0.616074, 0.816884, 0.337978], [1.845718, 2.900982, 0.891682], [0.616074, 4.936226, 1.484769], [1.84593, 6.966674, 2.084031], [0.616074, 1.663375, 2.600482], [1.845646, 3.722187, 3.218179], [0.616074, 5.723145, 3.858038], [1.845685, 0.46258, 4.357714], [1.851303, 6.953805, 13.882511], [3.069826, 1.716289, 13.412673], [1.836189, 3.688454, 12.74293], [3.071817, 5.741453, 12.130699], [1.847869, 0.454446, 11.612638], [3.069508, 2.494365, 11.00621], [1.839653, 4.530629, 10.411904], [3.073569, 6.598207, 9.8563], [1.847066, 1.257149, 9.270222], [3.075497, 3.289623, 8.667432], [1.84118, 5.355622, 8.140754], [3.075777, 0.040473, 7.533924], [1.846891, 2.040485, 6.895737], [3.076145, 4.155707, 6.385455], [1.84536, 6.146975, 5.900705], [3.07486, 2.452487, 4.848282], [5.538625, 4.946964, 14.379421], [6.768194, 1.256254, 15.443416], [5.537342, 3.254816, 15.928673], [6.76492, 5.373382, 16.425551], [5.533957, 7.370774, 17.070154], [6.766041, 2.054999, 17.685353], [5.535518, 4.129207, 18.203792], [6.76479, 6.157809, 18.803185], [3.075419, 0.816685, 0.33722], [4.305475, 2.90102, 0.893774], [3.075679, 4.936641, 1.486294], [4.305475, 6.967008, 2.084138], [3.075474, 1.66291, 2.600156], [4.305475, 3.722291, 3.218392], [3.075997, 5.722724, 3.860287], [4.305475, 0.462842, 4.358784], [4.305475, 6.940695, 13.929103], [5.541123, 1.716289, 13.412673], [4.305475, 3.692323, 12.737774], [5.539132, 5.741453, 12.130699], [4.305475, 0.457726, 11.647779], [5.541442, 2.494365, 11.00621], [4.305475, 4.521286, 10.413971], [5.53738, 6.598207, 9.8563], [4.305475, 1.261761, 9.263563], [5.535452, 3.289623, 8.667432], [4.305475, 5.360346, 8.149457], [5.535172, 0.040473, 7.533924], [4.305475, 2.041636, 6.885754], [5.534804, 4.155707, 6.385455], [4.305475, 6.147881, 5.903404], [5.536089, 2.452487, 4.848282], [0.616074, 4.966014, 14.378298], [1.842756, 1.256254, 15.443416], [0.616074, 3.256814, 15.916476], [1.846029, 5.373382, 16.425551], [0.616074, 7.369867, 17.074919], [1.844909, 2.054999, 17.685353], [0.616074, 4.128724, 18.199338], [1.84616, 6.157809, 18.803185], [5.53553, 0.816685, 0.33722], [6.765231, 2.900982, 0.891682], [5.535271, 4.936641, 1.486294], [6.765019, 6.966674, 2.084031], [5.535475, 1.66291, 2.600156], [6.765304, 3.722187, 3.218179], [5.534952, 5.722724, 3.860287], [6.765264, 0.46258, 4.357714], [6.759646, 6.953805, 13.882511], [0.616074, 1.690698, 13.394417], [6.774761, 3.688454, 12.74293], [0.616074, 5.75924, 12.127097], [6.763081, 0.454446, 11.612638], [0.616074, 2.481324, 11.007278], [6.771297, 4.530629, 10.411904], [0.616074, 6.60516, 9.859009], [6.763884, 1.257149, 9.270222], [0.616074, 3.285661, 8.669801], [6.769769, 5.355622, 8.140754], [0.616074, 0.041439, 7.532662], [6.764058, 2.040485, 6.895737], [0.616074, 4.152874, 6.387623], [6.765589, 6.146975, 5.900705], [0.616074, 2.452258, 4.85054]]}, "relaxed_by_dft_angstrom": {"symbols": ["Ni", "Ni", "Ni", "Ni", "Ni", "Ni", "Ni", "Ni", "Ni", "Ni", "Ni", "Ni", "Ni", "Ni", "Ni", "Ni", "Ni", "Ni", "Ni", "Ni", "Ni", "Ni", "Ni", "Ni", "Ni", "Ni", "Ni", "Ni", "Ni", "Ni", "Ni", "Ni", "Ni", "Ni", "Ni", "Ni", "Ni", "Ni", "Ni", "Ni", "Ni", "Ni", "Ni", "Ni", "Ni", "Ni", "Ni", "Ni", "Ni", "Ni", "Ni", "Ni", "Mn", "Ni", "Ni", "Ni", "Ni", "Ni", "Ni", "Ni", "Ni", "Ni", "Ni", "Ni", "Ni", "Ni", "Ni", "Ni", "Ni", "Ni", "Ni", "Ni", "Ni", "Ni", "Ni", "Ni", "Ni", "Ni", "Ni", "Ni", "Ni", "Ni", "Ni", "Ni", "Ni", "Ni", "Ni", "Ni", "Ni", "Ni", "Ni", "Ni", "Ni", "Ni", "Ni", "Ni"], "cell": [[7.378801, 0.0, 0.0], [0.0, 7.378801, 0.0], [0.0, 0.0, 19.057389]], "positions": [[3.07023, 4.936727, 14.377], [4.305475, 1.26873, 15.449816], [3.073151, 3.246976, 15.925911], [4.305475, 5.36413, 16.421411], [3.077214, 7.364953, 17.072382], [4.305475, 2.053965, 17.688783], [3.075421, 4.127328, 18.202658], [4.305475, 6.153498, 18.803341], [0.616074, 0.814543, 0.338303], [1.845814, 2.899862, 0.890838], [0.616074, 4.934416, 1.485269], [1.84624, 6.965172, 2.08427], [0.616074, 1.66279, 2.599328], [1.845513, 3.720841, 3.218716], [0.616074, 5.721891, 3.856958], [1.84538, 0.463037, 4.355583], [1.855698, 6.951563, 13.878987], [3.062311, 1.734476, 13.433996], [1.829608, 3.689049, 12.738302], [3.066254, 5.735737, 12.13131], [1.84086, 0.461151, 11.616185], [3.065443, 2.507433, 11.00179], [1.836243, 4.537991, 10.411643], [3.070811, 6.601102, 9.851391], [1.849826, 1.260087, 9.27295], [3.075497, 3.296264, 8.664686], [1.839343, 5.354715, 8.137076], [3.075749, 0.041032, 7.532735], [1.848117, 2.04247, 6.895665], [3.075803, 4.15955, 6.378128], [1.843988, 6.150236, 5.898893], [3.074675, 2.450563, 4.84725], [5.54072, 4.936727, 14.377], [6.770502, 1.246134, 15.448159], [5.537798, 3.246976, 15.925911], [6.765315, 5.369644, 16.424372], [5.533735, 7.364953, 17.072382], [6.766433, 2.051824, 17.68485], [5.535528, 4.127328, 18.202658], [6.76429, 6.153824, 18.804572], [3.075721, 0.813965, 0.336488], [4.305475, 2.899605, 0.892485], [3.075541, 4.934422, 1.487779], [4.305475, 6.964911, 2.084287], [3.075645, 1.661917, 2.598746], [4.305475, 3.720861, 3.219326], [3.075778, 5.721157, 3.861802], [4.305475, 0.462, 4.356838], [4.305475, 6.924337, 13.958664], [5.548639, 1.734476, 13.433996], [4.305475, 3.690173, 12.728056], [5.544696, 5.735737, 12.13131], [4.305475, 0.467875, 11.663947], [5.545506, 2.507433, 11.00179], [4.305475, 4.530324, 10.413695], [5.540138, 6.601102, 9.851391], [4.305475, 1.266601, 9.253165], [5.535453, 3.296264, 8.664686], [4.305475, 5.361146, 8.148651], [5.535201, 0.041032, 7.532735], [4.305475, 2.046085, 6.882681], [5.535147, 4.15955, 6.378128], [4.305475, 6.150707, 5.903179], [5.536274, 2.450563, 4.84725], [0.616074, 4.967302, 14.377347], [1.840447, 1.246134, 15.448159], [0.616074, 3.251616, 15.910666], [1.845635, 5.369644, 16.424372], [0.616074, 7.364114, 17.080682], [1.844516, 2.051824, 17.68485], [0.616074, 4.126139, 18.196721], [1.84666, 6.153824, 18.804572], [5.535228, 0.813965, 0.336488], [6.765135, 2.899862, 0.890838], [5.535408, 4.934422, 1.487779], [6.764709, 6.965172, 2.08427], [5.535304, 1.661917, 2.598746], [6.765437, 3.720841, 3.218716], [5.535171, 5.721157, 3.861802], [6.765569, 0.463037, 4.355583], [6.755252, 6.951563, 13.878987], [0.616074, 1.700881, 13.402904], [6.781341, 3.689049, 12.738302], [0.616074, 5.763887, 12.127705], [6.77009, 0.461151, 11.616185], [0.616074, 2.483281, 11.003505], [6.774706, 4.537991, 10.411643], [0.616074, 6.610333, 9.858307], [6.761124, 1.260087, 9.27295], [0.616074, 3.287055, 8.668727], [6.771607, 5.354715, 8.137076], [0.616074, 0.042376, 7.534996], [6.762832, 2.04247, 6.895665], [0.616074, 4.154656, 6.386597], [6.766962, 6.150236, 5.898893], [0.616074, 2.4509, 4.851204]]}}, {"cell": "Σ9(221) tilt boundary with one Mn", "site": "in place of one Ni, 0.1 Å from site 3, with like sites only 2.46 Å apart, 12 neighbours at 2.44–2.89 Å and the next at 3.25, +3.6 µB", "energy_from_the_grain_eV": -0.056, "dft_version": "0.2.0", "k_mesh": [5, 5, 2], "energy_eV": -559197.9145525225, "stress_GPa": [[0.8692, -0.0, -0.0], [-0.0, -0.4955, 0.2708], [-0.0, 0.2708, -1.2375]], "total_site_moment_bohr_magnetons": 78.78, "start_made_by": "relaxation in the learned potential PET-OMat", "start_angstrom": {"symbols": ["Ni", "Ni", "Ni", "Ni", "Ni", "Ni", "Ni", "Ni", "Ni", "Ni", "Ni", "Ni", "Ni", "Ni", "Ni", "Ni", "Ni", "Ni", "Ni", "Ni", "Ni", "Ni", "Ni", "Ni", "Ni", "Ni", "Ni", "Ni", "Mn", "Ni", "Ni", "Ni", "Ni", "Ni", "Ni", "Ni", "Ni", "Ni", "Ni", "Ni", "Ni", "Ni", "Ni", "Ni", "Ni", "Ni", "Ni", "Ni", "Ni", "Ni", "Ni", "Ni", "Ni", "Ni", "Ni", "Ni", "Ni", "Ni", "Ni", "Ni", "Ni", "Ni", "Ni", "Ni", "Ni", "Ni", "Ni", "Ni", "Ni", "Ni", "Ni", "Ni", "Ni", "Ni", "Ni", "Ni", "Ni", "Ni", "Ni", "Ni", "Ni", "Ni", "Ni", "Ni", "Ni", "Ni", "Ni", "Ni", "Ni", "Ni", "Ni", "Ni", "Ni", "Ni", "Ni", "Ni"], "cell": [[7.378801, 0.0, 0.0], [0.0, 7.378801, 0.0], [0.0, 0.0, 19.057389]], "positions": [[3.076323, 4.949678, 14.380706], [4.306185, 1.278457, 15.431051], [3.076002, 3.266415, 15.928769], [4.30535, 5.390073, 16.419528], [3.075996, 7.389537, 17.061266], [4.305927, 2.068728, 17.682037], [3.075807, 4.146335, 18.196296], [4.30544, 6.177824, 18.794101], [0.615772, 0.832161, 0.330273], [1.845874, 2.919281, 0.884608], [0.616512, 4.959071, 1.47518], [1.845874, 6.982551, 2.076278], [0.616118, 1.680507, 2.589059], [1.845874, 3.746693, 3.203389], [0.617566, 5.742608, 3.865036], [1.845874, 0.488026, 4.350336], [1.845874, 6.941413, 13.906905], [3.075978, 1.677652, 13.389074], [1.845874, 3.676732, 12.749722], [3.074682, 5.735099, 12.139478], [1.845874, 0.426849, 11.631193], [3.075666, 2.460642, 11.01684], [1.845874, 4.489797, 10.421932], [3.075746, 6.571095, 9.879894], [1.845874, 1.232018, 9.292291], [3.075254, 3.25976, 8.663543], [1.845874, 5.333601, 8.161027], [3.091072, -0.0013, 7.581527], [1.845874, 1.96586, 6.851798], [3.074408, 4.167624, 6.389062], [1.845874, 6.178882, 5.914447], [3.090872, 2.483328, 4.818546], [5.535275, 4.952969, 14.380756], [6.764365, 1.278457, 15.431051], [5.535275, 3.267384, 15.927627], [6.7652, 5.390073, 16.419528], [5.535275, 7.389461, 17.063044], [6.764623, 2.068728, 17.682037], [5.535275, 4.146779, 18.195114], [6.76511, 6.177824, 18.794101], [3.075977, 0.832161, 0.330273], [4.30626, 2.919081, 0.884733], [3.075237, 4.959071, 1.47518], [4.304516, 6.985737, 2.084026], [3.075631, 1.680507, 2.589059], [4.310912, 3.754881, 3.197583], [3.074183, 5.742608, 3.865036], [4.304742, 0.481243, 4.364454], [4.305231, 6.943936, 13.898853], [5.535275, 1.675573, 13.386385], [4.305832, 3.6767, 12.75304], [5.535275, 5.739425, 12.137918], [4.304663, 0.430453, 11.617094], [5.535275, 2.460365, 11.018377], [4.30949, 4.496726, 10.433076], [5.535275, 6.577875, 9.870442], [4.30528, 1.238891, 9.279559], [5.535275, 3.256568, 8.67208], [4.311313, 5.321061, 8.164036], [5.535275, 0.02322, 7.556275], [4.304692, 2.015232, 6.880236], [5.535275, 4.152091, 6.398739], [4.311845, 6.161007, 5.912005], [5.535275, 2.479819, 4.83865], [0.615426, 4.949678, 14.380706], [1.845874, 1.28004, 15.431958], [0.615747, 3.266415, 15.928769], [1.845874, 5.390766, 16.418237], [0.615753, 7.389537, 17.061266], [1.845874, 2.069019, 17.681939], [0.615942, 4.146335, 18.196296], [1.845874, 6.176759, 18.792027], [5.535275, 0.832751, 0.335055], [6.76429, 2.919081, 0.884733], [5.535275, 4.961797, 1.471412], [6.766034, 6.985737, 2.084026], [5.535275, 1.68197, 2.598513], [6.759637, 3.754881, 3.197583], [5.535275, 5.746715, 3.859377], [6.765808, 0.481243, 4.364454], [6.765318, 6.943936, 13.898853], [0.615771, 1.677652, 13.389074], [6.764718, 3.6767, 12.75304], [0.617067, 5.735099, 12.139478], [6.765887, 0.430453, 11.617094], [0.616083, 2.460642, 11.01684], [6.761059, 4.496726, 10.433076], [0.616003, 6.571095, 9.879894], [6.76527, 1.238891, 9.279559], [0.616495, 3.25976, 8.663543], [6.759237, 5.321061, 8.164036], [0.600677, -0.0013, 7.581527], [6.765858, 2.015232, 6.880236], [0.617341, 4.167624, 6.389062], [6.758704, 6.161007, 5.912005], [0.600876, 2.483328, 4.818546]]}, "relaxed_by_dft_angstrom": {"symbols": ["Ni", "Ni", "Ni", "Ni", "Ni", "Ni", "Ni", "Ni", "Ni", "Ni", "Ni", "Ni", "Ni", "Ni", "Ni", "Ni", "Ni", "Ni", "Ni", "Ni", "Ni", "Ni", "Ni", "Ni", "Ni", "Ni", "Ni", "Ni", "Mn", "Ni", "Ni", "Ni", "Ni", "Ni", "Ni", "Ni", "Ni", "Ni", "Ni", "Ni", "Ni", "Ni", "Ni", "Ni", "Ni", "Ni", "Ni", "Ni", "Ni", "Ni", "Ni", "Ni", "Ni", "Ni", "Ni", "Ni", "Ni", "Ni", "Ni", "Ni", "Ni", "Ni", "Ni", "Ni", "Ni", "Ni", "Ni", "Ni", "Ni", "Ni", "Ni", "Ni", "Ni", "Ni", "Ni", "Ni", "Ni", "Ni", "Ni", "Ni", "Ni", "Ni", "Ni", "Ni", "Ni", "Ni", "Ni", "Ni", "Ni", "Ni", "Ni", "Ni", "Ni", "Ni", "Ni", "Ni"], "cell": [[7.378801, 0.0, 0.0], [0.0, 7.378801, 0.0], [0.0, 0.0, 19.057389]], "positions": [[3.076237, 4.949043, 14.38231], [4.307059, 1.278723, 15.430933], [3.076735, 3.266402, 15.92887], [4.305744, 5.391086, 16.418263], [3.075126, 7.390668, 17.05902], [4.306185, 2.069689, 17.681628], [3.076465, 4.147032, 18.195224], [4.305449, 6.1787, 18.792729], [0.615648, 0.832392, 0.327246], [1.845874, 2.921276, 0.883478], [0.616721, 4.960667, 1.474725], [1.845874, 6.981808, 2.071616], [0.616696, 1.683863, 2.584136], [1.845874, 3.749236, 3.203353], [0.619789, 5.743075, 3.868684], [1.845874, 0.496416, 4.338576], [1.845874, 6.940002, 13.908124], [3.076299, 1.676218, 13.390081], [1.845874, 3.676186, 12.751759], [3.074807, 5.733532, 12.141942], [1.845874, 0.423644, 11.636603], [3.076131, 2.460048, 11.021251], [1.845874, 4.485463, 10.425347], [3.075138, 6.563427, 9.883437], [1.845874, 1.230482, 9.304753], [3.07477, 3.257739, 8.663628], [1.845874, 5.323428, 8.164913], [3.102442, -0.018365, 7.599872], [1.845874, 1.938276, 6.838527], [3.075554, 4.179347, 6.384345], [1.845874, 6.198525, 5.922177], [3.095554, 2.493186, 4.812206], [5.535275, 4.953185, 14.381604], [6.763491, 1.278723, 15.430933], [5.535275, 3.268024, 15.926539], [6.764805, 5.391086, 16.418263], [5.535275, 7.390435, 17.063547], [6.764365, 2.069689, 17.681628], [5.535275, 4.148537, 18.192741], [6.765101, 6.1787, 18.792729], [3.076101, 0.832392, 0.327246], [4.306744, 2.92134, 0.882765], [3.075028, 4.960667, 1.474725], [4.303059, 6.987669, 2.084129], [3.075053, 1.683863, 2.584136], [4.315936, 3.761097, 3.194559], [3.07196, 5.743075, 3.868684], [4.30257, 0.488716, 4.360277], [4.304452, 6.943188, 13.899251], [5.535275, 1.674065, 13.387032], [4.306421, 3.67642, 12.75532], [5.535275, 5.738863, 12.139549], [4.303248, 0.428372, 11.618264], [5.535275, 2.458272, 11.019338], [4.311536, 4.492531, 10.436455], [5.535275, 6.575371, 9.869559], [4.302785, 1.238506, 9.281145], [5.535275, 3.250503, 8.665452], [4.314648, 5.310007, 8.16443], [5.535275, 0.019229, 7.565827], [4.310677, 2.006801, 6.874878], [5.535275, 4.159598, 6.392442], [4.313455, 6.172658, 5.910718], [5.535275, 2.479686, 4.840129], [0.615512, 4.949043, 14.38231], [1.845874, 1.281755, 15.431129], [0.615014, 3.266402, 15.92887], [1.845874, 5.389786, 16.418386], [0.616623, 7.390668, 17.05902], [1.845874, 2.069971, 17.681755], [0.615283, 4.147032, 18.195224], [1.845874, 6.175877, 18.789168], [5.535275, 0.832926, 0.333453], [6.763806, 2.92134, 0.882765], [5.535275, 4.965428, 1.469814], [6.767491, 6.987669, 2.084129], [5.535275, 1.686203, 2.595452], [6.754614, 3.761097, 3.194559], [5.535275, 5.753523, 3.860188], [6.76798, 0.488716, 4.360277], [6.766098, 6.943188, 13.899251], [0.61545, 1.676218, 13.390081], [6.764129, 3.67642, 12.75532], [0.616942, 5.733532, 12.141942], [6.767301, 0.428372, 11.618264], [0.615618, 2.460048, 11.021251], [6.759014, 4.492531, 10.436455], [0.616611, 6.563427, 9.883437], [6.767765, 1.238506, 9.281145], [0.616979, 3.257739, 8.663628], [6.755902, 5.310007, 8.16443], [0.589306, -0.018365, 7.599872], [6.759873, 2.006801, 6.874878], [0.616195, 4.179347, 6.384345], [6.757094, 6.172658, 5.910718], [0.596195, 2.493186, 4.812206]]}}, {"cell": "clean Σ5(100) twist boundary", "dft_version": "0.2.0", "k_mesh": [4, 4, 2], "energy_eV": -584519.1276178955, "stress_GPa": [[1.8382, 0.0, -0.0], [0.0, 1.8382, -0.0], [-0.0, -0.0, 0.2944]], "total_site_moment_bohr_magnetons": 81.76, "start_made_by": "relaxation in the learned potential PET-OMat", "start_angstrom": {"symbols": ["Ni", "Ni", "Ni", "Ni", "Ni", "Ni", "Ni", "Ni", "Ni", "Ni", "Ni", "Ni", "Ni", "Ni", "Ni", "Ni", "Ni", "Ni", "Ni", "Ni", "Ni", "Ni", "Ni", "Ni", "Ni", "Ni", "Ni", "Ni", "Ni", "Ni", "Ni", "Ni", "Ni", "Ni", "Ni", "Ni", "Ni", "Ni", "Ni", "Ni", "Ni", "Ni", "Ni", "Ni", "Ni", "Ni", "Ni", "Ni", "Ni", "Ni", "Ni", "Ni", "Ni", "Ni", "Ni", "Ni", "Ni", "Ni", "Ni", "Ni", "Ni", "Ni", "Ni", "Ni", "Ni", "Ni", "Ni", "Ni", "Ni", "Ni", "Ni", "Ni", "Ni", "Ni", "Ni", "Ni", "Ni", "Ni", "Ni", "Ni", "Ni", "Ni", "Ni", "Ni", "Ni", "Ni", "Ni", "Ni", "Ni", "Ni", "Ni", "Ni", "Ni", "Ni", "Ni", "Ni", "Ni", "Ni", "Ni", "Ni"], "cell": [[7.378801, -2.4596, 0.0], [2.4596, 7.378801, 0.0], [0.0, 0.0, 17.910358]], "positions": [[7.440753, 2.481685, 14.490384], [2.401467, 2.464454, 14.490384], [2.470125, 4.872627, 14.490384], [4.92111, 2.47307, 14.270208], [7.372094, 0.073512, 14.490384], [8.627154, 3.716359, 16.165516], [3.704799, 3.686226, 16.165516], [6.13742, 1.259913, 16.165516], [1.215066, 1.22978, 16.165516], [8.61051, 1.243269, 16.227133], [7.38071, -2.446131, 0.010575], [7.368825, 0.003515, 0.010575], [7.370756, 2.484954, 0.010575], [2.471463, 2.461185, 0.010575], [2.473394, 4.942624, 0.010575], [1.215066, 1.22978, 1.765991], [8.61051, 1.243269, 1.704374], [8.627154, 3.716359, 1.765991], [3.704799, 3.686226, 1.765991], [6.13742, 1.259913, 1.765991], [2.401467, 2.464454, 3.441123], [2.470125, 4.872627, 3.441123], [7.38071, -2.446131, 3.661299], [7.372094, 0.073512, 3.441123], [7.440753, 2.481685, 3.441123], [2.750388, 5.713415, 12.396301], [7.091832, -0.767276, 12.396301], [6.599965, 2.761948, 12.396301], [8.61051, 1.243269, 12.616478], [3.242254, 2.184191, 12.396301], [6.909568, 1.00253, 10.72117], [1.472448, 2.001927, 10.72117], [8.369771, 2.944212, 10.72117], [2.932652, 3.943609, 10.72117], [7.38071, -2.446131, 10.659552], [8.61051, 1.243269, 8.965753], [3.184296, 2.223574, 8.965753], [2.711005, 5.655456, 8.965753], [7.131214, -0.709317, 8.965753], [6.657924, 2.722565, 8.965753], [2.932652, 3.943609, 7.210337], [4.92111, 2.47307, 7.271954], [6.909568, 1.00253, 7.210337], [1.472448, 2.001927, 7.210337], [8.369771, 2.944212, 7.210337], [7.091832, -0.767276, 5.535205], [6.599965, 2.761948, 5.535205], [8.61051, 1.243269, 5.315029], [3.242254, 2.184191, 5.535205], [2.750388, 5.713415, 5.535205], [2.521552, 0.022085, 14.490384], [7.320667, 4.924054, 14.490384], [4.929725, -0.046574, 14.490384], [7.38071, -2.446131, 14.270208], [4.912494, 4.992713, 14.490384], [3.707953, 1.256759, 16.165516], [6.164399, -1.232974, 16.165516], [3.67782, 6.179113, 16.165516], [6.134266, 3.68938, 16.165516], [3.69131, -1.216331, 16.227133], [4.92111, 2.47307, 0.010575], [4.909225, 4.922716, 0.010575], [2.451556, 0.025354, 0.010575], [7.390664, 4.920785, 0.010575], [4.932995, 0.023423, 0.010575], [6.134266, 3.68938, 1.765991], [3.69131, -1.216331, 1.704374], [3.707953, 1.256759, 1.765991], [6.164399, -1.232974, 1.765991], [3.67782, 6.179113, 1.765991], [7.320667, 4.924054, 3.441123], [4.929725, -0.046574, 3.441123], [4.92111, 2.47307, 3.661299], [4.912494, 4.992713, 3.441123], [2.521552, 0.022085, 3.441123], [5.209988, 0.794214, 12.396301], [4.632232, 4.151925, 12.396301], [1.680764, 0.302347, 12.396301], [3.69131, -1.216331, 12.616478], [8.161455, 4.643792, 12.396301], [4.449968, 5.921731, 10.72117], [6.391649, 4.461528, 10.72117], [3.450571, 0.484611, 10.72117], [5.392252, -0.975592, 10.72117], [4.92111, 2.47307, 10.659552], [3.69131, -1.216331, 8.965753], [8.103496, 4.683174, 8.965753], [5.170605, 0.736255, 8.965753], [4.671614, 4.209884, 8.965753], [1.738723, 0.262965, 8.965753], [5.392252, -0.975592, 7.210337], [7.38071, -2.446131, 7.271954], [4.449968, 5.921731, 7.210337], [6.391649, 4.461528, 7.210337], [3.450571, 0.484611, 7.210337], [4.632232, 4.151925, 5.535205], [1.680764, 0.302347, 5.535205], [3.69131, -1.216331, 5.315029], [8.161455, 4.643792, 5.535205], [5.209988, 0.794214, 5.535205]]}, "relaxed_by_dft_angstrom": {"symbols": ["Ni", "Ni", "Ni", "Ni", "Ni", "Ni", "Ni", "Ni", "Ni", "Ni", "Ni", "Ni", "Ni", "Ni", "Ni", "Ni", "Ni", "Ni", "Ni", "Ni", "Ni", "Ni", "Ni", "Ni", "Ni", "Ni", "Ni", "Ni", "Ni", "Ni", "Ni", "Ni", "Ni", "Ni", "Ni", "Ni", "Ni", "Ni", "Ni", "Ni", "Ni", "Ni", "Ni", "Ni", "Ni", "Ni", "Ni", "Ni", "Ni", "Ni", "Ni", "Ni", "Ni", "Ni", "Ni", "Ni", "Ni", "Ni", "Ni", "Ni", "Ni", "Ni", "Ni", "Ni", "Ni", "Ni", "Ni", "Ni", "Ni", "Ni", "Ni", "Ni", "Ni", "Ni", "Ni", "Ni", "Ni", "Ni", "Ni", "Ni", "Ni", "Ni", "Ni", "Ni", "Ni", "Ni", "Ni", "Ni", "Ni", "Ni", "Ni", "Ni", "Ni", "Ni", "Ni", "Ni", "Ni", "Ni", "Ni", "Ni"], "cell": [[7.378801, -2.4596, 0.0], [2.4596, 7.378801, 0.0], [0.0, 0.0, 17.910358]], "positions": [[7.438631, 2.476388, 14.48722], [2.403589, 2.469751, 14.48722], [2.464828, 4.874749, 14.48722], [4.92111, 2.47307, 14.270593], [7.377391, 0.07139, 14.48722], [8.626785, 3.713868, 16.164908], [3.702307, 3.686595, 16.164908], [6.139912, 1.259544, 16.164908], [1.215434, 1.232271, 16.164908], [8.61051, 1.24327, 16.226609], [7.38071, -2.446131, 0.010574], [7.368129, 0.004478, 0.010574], [7.371718, 2.485651, 0.010574], [2.470501, 2.460488, 0.010574], [2.474091, 4.941661, 0.010574], [1.215434, 1.232271, 1.766598], [8.61051, 1.24327, 1.704898], [8.626785, 3.713868, 1.766598], [3.702307, 3.686595, 1.766598], [6.139912, 1.259544, 1.766598], [2.403589, 2.469751, 3.444287], [2.464828, 4.874749, 3.444287], [7.38071, -2.446131, 3.660914], [7.377391, 0.07139, 3.444287], [7.438631, 2.476388, 3.444287], [2.744877, 5.714895, 12.399466], [7.097343, -0.768756, 12.399466], [6.598485, 2.756437, 12.399466], [8.61051, 1.24327, 12.616093], [3.243735, 2.189702, 12.399466], [6.907353, 1.003731, 10.721777], [1.471248, 1.999712, 10.721777], [8.370971, 2.946427, 10.721777], [2.934866, 3.942408, 10.721777], [7.38071, -2.446131, 10.660077], [8.61051, 1.24327, 8.965753], [3.184647, 2.222439, 8.965753], [2.71214, 5.655807, 8.965753], [7.13008, -0.709668, 8.965753], [6.657572, 2.7237, 8.965753], [2.934866, 3.942408, 7.209729], [4.92111, 2.47307, 7.27143], [6.907353, 1.003731, 7.209729], [1.471248, 1.999712, 7.209729], [8.370971, 2.946427, 7.209729], [7.097343, -0.768756, 5.532041], [6.598485, 2.756437, 5.532041], [8.61051, 1.24327, 5.315414], [3.243735, 2.189702, 5.532041], [2.744877, 5.714895, 5.532041], [2.51943, 0.016788, 14.48722], [7.322789, 4.929351, 14.48722], [4.924429, -0.044452, 14.48722], [7.38071, -2.446131, 14.270593], [4.917791, 4.990591, 14.48722], [3.707585, 1.254267, 16.164908], [6.161908, -1.232606, 16.164908], [3.680312, 6.178745, 16.164908], [6.134635, 3.691872, 16.164908], [3.69131, -1.216331, 16.226609], [4.92111, 2.47307, 0.010574], [4.908528, 4.923678, 0.010574], [2.452518, 0.026051, 0.010574], [7.389702, 4.920088, 0.010574], [4.933691, 0.022461, 0.010574], [6.134635, 3.691872, 1.766598], [3.69131, -1.216331, 1.704898], [3.707585, 1.254267, 1.766598], [6.161908, -1.232606, 1.766598], [3.680312, 6.178745, 1.766598], [7.322789, 4.929351, 3.444287], [4.924429, -0.044452, 3.444287], [4.92111, 2.47307, 3.660914], [4.917791, 4.990591, 3.444287], [2.51943, 0.016788, 3.444287], [5.204477, 0.795695, 12.399466], [4.637742, 4.150444, 12.399466], [1.679284, 0.296837, 12.399466], [3.69131, -1.216331, 12.616093], [8.162935, 4.649302, 12.399466], [4.447753, 5.922931, 10.721777], [6.390448, 4.459313, 10.721777], [3.451771, 0.486826, 10.721777], [5.394467, -0.976792, 10.721777], [4.92111, 2.47307, 10.660077], [3.69131, -1.216331, 8.965753], [8.103848, 4.68204, 8.965753], [5.17174, 0.736607, 8.965753], [4.670479, 4.209532, 8.965753], [1.738372, 0.264099, 8.965753], [5.394467, -0.976792, 7.209729], [7.38071, -2.446131, 7.27143], [4.447753, 5.922931, 7.209729], [6.390448, 4.459313, 7.209729], [3.451771, 0.486826, 7.209729], [4.637742, 4.150444, 5.532041], [1.679284, 0.296837, 5.532041], [3.69131, -1.216331, 5.315414], [8.162935, 4.649302, 5.532041], [5.204477, 0.795695, 5.532041]]}}, {"cell": "Σ5(100) twist boundary with one Mn", "site": "in place of one Ni, 0.0 Å from site 2, 12 neighbours at 2.56–2.58 Å and the next at 3.40, +3.7 µB", "energy_from_the_grain_eV": -0.283, "dft_version": "0.2.0", "k_mesh": [4, 4, 2], "energy_eV": -582578.7628477534, "stress_GPa": [[1.3091, -0.0, -0.0], [-0.0, 1.3091, 0.0], [-0.0, 0.0, -0.2661]], "total_site_moment_bohr_magnetons": 84.32, "start_made_by": "relaxation in the learned potential PET-OMat", "start_angstrom": {"symbols": ["Ni", "Ni", "Ni", "Mn", "Ni", "Ni", "Ni", "Ni", "Ni", "Ni", "Ni", "Ni", "Ni", "Ni", "Ni", "Ni", "Ni", "Ni", "Ni", "Ni", "Ni", "Ni", "Ni", "Ni", "Ni", "Ni", "Ni", "Ni", "Ni", "Ni", "Ni", "Ni", "Ni", "Ni", "Ni", "Ni", "Ni", "Ni", "Ni", "Ni", "Ni", "Ni", "Ni", "Ni", "Ni", "Ni", "Ni", "Ni", "Ni", "Ni", "Ni", "Ni", "Ni", "Ni", "Ni", "Ni", "Ni", "Ni", "Ni", "Ni", "Ni", "Ni", "Ni", "Ni", "Ni", "Ni", "Ni", "Ni", "Ni", "Ni", "Ni", "Ni", "Ni", "Ni", "Ni", "Ni", "Ni", "Ni", "Ni", "Ni", "Ni", "Ni", "Ni", "Ni", "Ni", "Ni", "Ni", "Ni", "Ni", "Ni", "Ni", "Ni", "Ni", "Ni", "Ni", "Ni", "Ni", "Ni", "Ni", "Ni"], "cell": [[7.378801, -2.4596, 0.0], [2.4596, 7.378801, 0.0], [0.0, 0.0, 17.910358]], "positions": [[7.465062, 2.479569, 14.493125], [2.378592, 2.473507, 14.493125], [2.489124, 4.870233, 14.487969], [4.921827, 2.476538, 14.277557], [7.354529, 0.082843, 14.487969], [8.632882, 3.714712, 16.173967], [3.699015, 3.695585, 16.184006], [6.144639, 1.257491, 16.184006], [1.210771, 1.238364, 16.173967], [8.611227, 1.246738, 16.237246], [7.381427, -2.442662, 0.023109], [7.373869, 0.001674, 0.026887], [7.372885, 2.489479, 0.021501], [2.470769, 2.463597, 0.021501], [2.469786, 4.951402, 0.026887], [1.216991, 1.234756, 1.778774], [8.611227, 1.246738, 1.714652], [8.626662, 3.71832, 1.778774], [3.702663, 3.689549, 1.774267], [6.140991, 1.263527, 1.774267], [2.404997, 2.473381, 3.451434], [2.466048, 4.877536, 3.451443], [7.381427, -2.442662, 3.671074], [7.377604, 0.07554, 3.451443], [7.438656, 2.479696, 3.451434], [2.745624, 5.718934, 12.399318], [7.09803, -0.765857, 12.399318], [6.610035, 2.752137, 12.389868], [8.611227, 1.246738, 12.615473], [3.23362, 2.200939, 12.389868], [6.907236, 1.006261, 10.721002], [1.462539, 2.001899, 10.714221], [8.381115, 2.951177, 10.714221], [2.936416, 3.946815, 10.721002], [7.381427, -2.442662, 10.658884], [8.611227, 1.246738, 8.965157], [3.185819, 2.226394, 8.967955], [2.714424, 5.659499, 8.963218], [7.12923, -0.706423, 8.963218], [6.657834, 2.726682, 8.967955], [2.935729, 3.945281, 7.212184], [4.921827, 2.476538, 7.274671], [6.907924, 1.007795, 7.212184], [1.47255, 2.00337, 7.212454], [8.371104, 2.949706, 7.212454], [7.098291, -0.76491, 5.536899], [6.598685, 2.760299, 5.536657], [8.611227, 1.246738, 5.320728], [3.24497, 2.192778, 5.536657], [2.745363, 5.717986, 5.536899], [2.528132, 0.043835, 14.487969], [7.315522, 4.909241, 14.487969], [4.924859, -0.066697, 14.493125], [7.381427, -2.442662, 14.275575], [4.918796, 5.019773, 14.493125], [3.702781, 1.253726, 16.184006], [6.16, -1.234518, 16.173967], [3.683654, 6.187594, 16.173967], [6.140874, 3.69935, 16.184006], [3.692027, -1.212862, 16.237246], [4.921827, 2.476538, 0.019718], [4.908886, 4.927597, 0.021501], [2.446962, 0.024497, 0.026887], [7.396692, 4.928579, 0.026887], [4.934767, 0.02548, 0.021501], [6.134838, 3.695702, 1.774267], [3.692027, -1.212862, 1.714652], [3.708817, 1.257374, 1.774267], [6.163608, -1.228298, 1.778774], [3.680046, 6.181375, 1.778774], [7.322825, 4.932317, 3.451443], [4.924986, -0.040291, 3.451434], [4.921827, 2.476538, 3.667358], [4.918669, 4.993368, 3.451434], [2.520829, 0.02076, 3.451443], [5.197426, 0.788331, 12.389868], [4.646228, 4.164745, 12.389868], [1.679431, 0.300337, 12.399318], [3.692027, -1.212862, 12.615473], [8.164222, 4.65274, 12.399318], [4.447189, 5.935826, 10.714221], [6.392104, 4.461948, 10.721002], [3.451549, 0.491129, 10.721002], [5.396466, -0.98275, 10.714221], [4.921827, 2.476538, 10.663297], [3.692027, -1.212862, 8.965157], [8.104789, 4.683942, 8.963218], [5.171971, 0.740531, 8.967955], [4.671683, 4.212546, 8.967955], [1.738866, 0.269134, 8.963218], [5.394995, -0.972739, 7.212454], [7.381427, -2.442662, 7.271405], [4.44866, 5.925815, 7.212454], [6.39057, 4.462635, 7.212184], [3.453083, 0.490441, 7.212184], [4.638067, 4.153395, 5.536657], [1.680378, 0.300075, 5.536899], [3.692027, -1.212862, 5.320728], [8.163275, 4.653001, 5.536899], [5.205587, 0.799681, 5.536657]]}, "relaxed_by_dft_angstrom": {"symbols": ["Ni", "Ni", "Ni", "Mn", "Ni", "Ni", "Ni", "Ni", "Ni", "Ni", "Ni", "Ni", "Ni", "Ni", "Ni", "Ni", "Ni", "Ni", "Ni", "Ni", "Ni", "Ni", "Ni", "Ni", "Ni", "Ni", "Ni", "Ni", "Ni", "Ni", "Ni", "Ni", "Ni", "Ni", "Ni", "Ni", "Ni", "Ni", "Ni", "Ni", "Ni", "Ni", "Ni", "Ni", "Ni", "Ni", "Ni", "Ni", "Ni", "Ni", "Ni", "Ni", "Ni", "Ni", "Ni", "Ni", "Ni", "Ni", "Ni", "Ni", "Ni", "Ni", "Ni", "Ni", "Ni", "Ni", "Ni", "Ni", "Ni", "Ni", "Ni", "Ni", "Ni", "Ni", "Ni", "Ni", "Ni", "Ni", "Ni", "Ni", "Ni", "Ni", "Ni", "Ni", "Ni", "Ni", "Ni", "Ni", "Ni", "Ni", "Ni", "Ni", "Ni", "Ni", "Ni", "Ni", "Ni", "Ni", "Ni", "Ni"], "cell": [[7.378801, -2.4596, 0.0], [2.4596, 7.378801, 0.0], [0.0, 0.0, 17.910358]], "positions": [[7.480104, 2.478235, 14.487477], [2.36355, 2.474841, 14.487477], [2.505138, 4.865489, 14.491153], [4.921827, 2.476538, 14.278829], [7.338516, 0.087587, 14.491153], [8.635992, 3.710563, 16.175367], [3.69407, 3.697363, 16.189679], [6.149584, 1.255713, 16.189679], [1.207661, 1.242513, 16.175367], [8.611227, 1.246738, 16.237981], [7.381427, -2.442662, 0.026537], [7.375632, 0.000306, 0.029538], [7.373419, 2.490045, 0.024347], [2.470235, 2.463031, 0.024347], [2.468022, 4.95277, 0.029538], [1.217323, 1.233711, 1.780551], [8.611227, 1.246738, 1.715882], [8.62633, 3.719365, 1.780551], [3.702523, 3.688945, 1.774605], [6.141131, 1.264131, 1.774605], [2.403694, 2.473295, 3.451806], [2.466957, 4.876219, 3.452657], [7.381427, -2.442662, 3.673182], [7.376696, 0.076858, 3.452657], [7.43996, 2.479782, 3.451806], [2.737957, 5.717833, 12.399477], [7.105697, -0.764757, 12.399477], [6.612972, 2.75599, 12.382134], [8.611227, 1.246738, 12.610414], [3.230682, 2.197087, 12.382134], [6.911284, 1.007101, 10.720375], [1.460533, 1.99818, 10.711529], [8.383121, 2.954896, 10.711529], [2.93237, 3.945975, 10.720375], [7.381427, -2.442662, 10.657967], [8.611227, 1.246738, 8.963195], [3.185954, 2.225172, 8.968313], [2.7136, 5.658652, 8.961956], [7.130054, -0.705576, 8.961956], [6.657699, 2.727904, 8.968313], [2.934997, 3.945313, 7.211362], [4.921827, 2.476538, 7.274036], [6.908656, 1.007763, 7.211362], [1.473453, 2.002823, 7.212821], [8.370201, 2.950254, 7.212821], [7.098844, -0.76494, 5.537088], [6.598181, 2.762293, 5.536227], [8.611227, 1.246738, 5.32178], [3.245473, 2.190783, 5.536227], [2.74481, 5.718017, 5.537088], [2.532876, 0.059849, 14.491153], [7.310778, 4.893227, 14.491153], [4.923524, -0.081739, 14.487477], [7.381427, -2.442662, 14.278231], [4.92013, 5.034815, 14.487477], [3.701002, 1.248781, 16.189679], [6.155852, -1.237627, 16.175367], [3.687802, 6.190704, 16.175367], [6.142652, 3.704295, 16.189679], [3.692027, -1.212862, 16.237981], [4.921827, 2.476538, 0.016021], [4.90832, 4.92813, 0.024347], [2.445595, 0.022733, 0.029538], [7.398059, 4.930343, 0.029538], [4.935334, 0.024946, 0.024347], [6.134234, 3.695842, 1.774605], [3.692027, -1.212862, 1.715882], [3.70942, 1.257234, 1.774605], [6.164654, -1.227965, 1.780551], [3.679, 6.181042, 1.780551], [7.321507, 4.931408, 3.452657], [4.92507, -0.041595, 3.451806], [4.921827, 2.476538, 3.667786], [4.918583, 4.994671, 3.451806], [2.522146, 0.021669, 3.452657], [5.201278, 0.785393, 12.382134], [4.642375, 4.167683, 12.382134], [1.680532, 0.292668, 12.399477], [3.692027, -1.212862, 12.610414], [8.163122, 4.660408, 12.399477], [4.443469, 5.937832, 10.711529], [6.391264, 4.465995, 10.720375], [3.45239, 0.487081, 10.720375], [5.400185, -0.984756, 10.711529], [4.921827, 2.476538, 10.661777], [3.692027, -1.212862, 8.963195], [8.103941, 4.684765, 8.961956], [5.173193, 0.740666, 8.968313], [4.670461, 4.212411, 8.968313], [1.739713, 0.268311, 8.961956], [5.395542, -0.971836, 7.212821], [7.381427, -2.442662, 7.271042], [4.448111, 5.924912, 7.212821], [6.390602, 4.463368, 7.211362], [3.453052, 0.489709, 7.211362], [4.636072, 4.152892, 5.536227], [1.680348, 0.299521, 5.537088], [3.692027, -1.212862, 5.32178], [8.163305, 4.653555, 5.537088], [5.207582, 0.800184, 5.536227]]}}, {"cell": "Σ5(100) twist boundary with one Mn", "site": "in place of one Ni, 0.2 Å from site 1, with like sites only 2.27 Å apart, 11 neighbours at 2.31–2.89 Å and the next at 3.26, +3.5 µB", "energy_from_the_grain_eV": -0.116, "dft_version": "0.2.0", "k_mesh": [4, 4, 2], "energy_eV": -582578.5950853355, "stress_GPa": [[1.3553, 0.0369, -0.3552], [0.0369, 1.217, -0.287], [-0.3552, -0.287, -0.2985]], "total_site_moment_bohr_magnetons": 84.26, "start_made_by": "relaxation in the learned potential PET-OMat", "start_angstrom": {"symbols": ["Ni", "Ni", "Ni", "Ni", "Ni", "Ni", "Ni", "Ni", "Ni", "Ni", "Ni", "Ni", "Ni", "Ni", "Ni", "Ni", "Ni", "Ni", "Ni", "Ni", "Ni", "Ni", "Ni", "Ni", "Ni", "Ni", "Mn", "Ni", "Ni", "Ni", "Ni", "Ni", "Ni", "Ni", "Ni", "Ni", "Ni", "Ni", "Ni", "Ni", "Ni", "Ni", "Ni", "Ni", "Ni", "Ni", "Ni", "Ni", "Ni", "Ni", "Ni", "Ni", "Ni", "Ni", "Ni", "Ni", "Ni", "Ni", "Ni", "Ni", "Ni", "Ni", "Ni", "Ni", "Ni", "Ni", "Ni", "Ni", "Ni", "Ni", "Ni", "Ni", "Ni", "Ni", "Ni", "Ni", "Ni", "Ni", "Ni", "Ni", "Ni", "Ni", "Ni", "Ni", "Ni", "Ni", "Ni", "Ni", "Ni", "Ni", "Ni", "Ni", "Ni", "Ni", "Ni", "Ni", "Ni", "Ni", "Ni", "Ni"], "cell": [[7.378801, -2.4596, 0.0], [2.4596, 7.378801, 0.0], [0.0, 0.0, 17.910358]], "positions": [[7.485552, 2.523933, 14.467953], [2.450505, 2.49978, 14.514307], [2.520052, 4.887788, 14.489992], [4.941018, 2.485068, 14.27876], [7.448359, 0.097698, 14.551701], [8.677603, 3.737442, 16.175447], [3.75593, 3.71068, 16.178145], [6.187368, 1.299177, 16.174544], [1.274816, 1.247737, 16.183054], [8.669202, 1.288899, 16.247642], [7.433166, -2.423632, 0.020021], [7.418372, 0.03436, 0.016392], [7.417106, 2.514337, 0.02089], [2.518839, 2.484985, 0.020323], [2.52695, 4.971284, 0.024077], [1.261537, 1.254204, 1.772445], [8.653306, 1.273076, 1.710917], [8.671429, 3.736439, 1.773853], [3.749844, 3.710599, 1.768787], [6.186867, 1.284087, 1.778431], [2.445919, 2.502144, 3.433373], [2.513334, 4.891195, 3.451019], [7.403693, -2.435725, 3.662015], [7.426413, 0.086651, 3.444762], [7.480845, 2.5085, 3.466929], [2.710922, 5.711482, 12.389802], [6.9965, -0.78249, 12.493205], [6.537438, 2.693453, 12.395543], [8.586983, 1.248777, 12.620833], [3.168166, 2.188722, 12.395411], [6.849214, 0.980582, 10.720301], [1.41337, 1.985677, 10.7313], [8.324044, 2.916618, 10.709482], [2.889578, 3.929048, 10.717412], [7.329101, -2.460889, 10.663923], [8.560289, 1.218997, 8.965175], [3.13871, 2.208431, 8.955029], [2.668297, 5.634535, 8.959852], [7.082597, -0.728094, 8.969688], [6.607538, 2.711972, 8.958005], [2.891393, 3.925764, 7.208941], [4.875434, 2.462455, 7.269833], [6.864619, 0.984633, 7.210445], [1.423336, 1.982007, 7.204352], [8.326326, 2.92833, 7.215625], [7.043967, -0.777784, 5.514457], [6.559701, 2.732371, 5.536465], [8.590713, 1.233848, 5.319424], [3.201806, 2.16833, 5.535025], [2.695718, 5.707405, 5.548466], [2.578682, 0.048744, 14.470732], [7.386475, 4.982227, 14.512549], [5.001288, -0.01475, 14.485368], [7.427597, -2.452095, 14.303805], [4.974953, 5.006745, 14.489791], [3.757008, 1.276451, 16.173801], [6.214122, -1.205302, 16.188986], [3.73946, 6.195518, 16.171938], [6.186459, 3.72212, 16.167501], [3.741532, -1.181359, 16.229651], [4.971247, 2.500068, 0.019723], [4.961286, 4.950692, 0.019219], [2.502446, 0.047729, 0.021441], [7.435447, 4.945606, 0.018258], [4.982133, 0.051359, 0.018825], [6.179747, 3.7139, 1.775207], [3.735552, -1.187154, 1.71327], [3.753384, 1.275894, 1.773448], [6.209021, -1.208205, 1.765221], [3.72805, 6.203172, 1.780232], [7.365816, 4.961552, 3.433558], [4.976013, -0.029004, 3.45168], [4.943248, 2.482232, 3.663931], [4.965776, 5.00724, 3.44716], [2.563856, 0.049889, 3.466912], [5.092614, 0.801783, 12.36972], [4.591737, 4.137368, 12.417071], [1.654819, 0.259782, 12.396611], [3.701385, -1.242989, 12.617104], [8.109448, 4.561997, 12.411822], [4.410279, 5.902195, 10.719218], [6.345284, 4.427521, 10.727049], [3.394427, 0.473427, 10.704572], [5.339304, -1.006443, 10.716829], [4.861441, 2.464192, 10.649828], [3.635704, -1.23861, 8.957082], [8.056539, 4.664445, 8.96583], [5.125522, 0.718549, 8.963627], [4.625767, 4.194948, 8.960614], [1.684294, 0.250045, 8.966122], [5.352167, -0.993752, 7.212047], [7.332758, -2.455938, 7.271097], [4.404107, 5.907306, 7.206189], [6.346059, 4.443381, 7.201925], [3.405104, 0.469604, 7.215512], [4.587388, 4.140697, 5.514953], [1.639163, 0.276695, 5.533538], [3.673182, -1.225403, 5.32091], [8.122958, 4.625186, 5.533003], [5.152821, 0.78768, 5.549481]]}, "relaxed_by_dft_angstrom": {"symbols": ["Ni", "Ni", "Ni", "Ni", "Ni", "Ni", "Ni", "Ni", "Ni", "Ni", "Ni", "Ni", "Ni", "Ni", "Ni", "Ni", "Ni", "Ni", "Ni", "Ni", "Ni", "Ni", "Ni", "Ni", "Ni", "Ni", "Mn", "Ni", "Ni", "Ni", "Ni", "Ni", "Ni", "Ni", "Ni", "Ni", "Ni", "Ni", "Ni", "Ni", "Ni", "Ni", "Ni", "Ni", "Ni", "Ni", "Ni", "Ni", "Ni", "Ni", "Ni", "Ni", "Ni", "Ni", "Ni", "Ni", "Ni", "Ni", "Ni", "Ni", "Ni", "Ni", "Ni", "Ni", "Ni", "Ni", "Ni", "Ni", "Ni", "Ni", "Ni", "Ni", "Ni", "Ni", "Ni", "Ni", "Ni", "Ni", "Ni", "Ni", "Ni", "Ni", "Ni", "Ni", "Ni", "Ni", "Ni", "Ni", "Ni", "Ni", "Ni", "Ni", "Ni", "Ni", "Ni", "Ni", "Ni", "Ni", "Ni", "Ni"], "cell": [[7.378801, -2.4596, 0.0], [2.4596, 7.378801, 0.0], [0.0, 0.0, 17.910358]], "positions": [[7.494933, 2.542109, 14.457149], [2.454745, 2.509221, 14.516761], [2.530133, 4.896689, 14.492449], [4.945437, 2.494145, 14.281534], [7.459932, 0.105743, 14.590911], [8.684239, 3.741476, 16.175967], [3.764352, 3.716064, 16.17701], [6.190855, 1.315096, 16.178914], [1.28586, 1.252602, 16.190097], [8.681466, 1.304771, 16.251906], [7.44072, -2.419193, 0.021981], [7.424821, 0.041827, 0.016646], [7.42156, 2.519589, 0.023827], [2.524895, 2.490643, 0.021979], [2.534248, 4.977656, 0.026722], [1.267315, 1.258534, 1.772148], [8.659962, 1.280019, 1.711873], [8.678129, 3.740792, 1.776172], [3.75672, 3.714466, 1.7685], [6.192335, 1.287766, 1.779515], [2.451551, 2.509024, 3.430595], [2.524078, 4.893148, 3.452063], [7.409583, -2.433626, 3.660439], [7.434304, 0.090162, 3.444652], [7.4882, 2.515412, 3.470504], [2.709286, 5.711759, 12.387002], [6.973689, -0.788346, 12.515518], [6.520937, 2.664167, 12.387787], [8.584632, 1.255796, 12.617529], [3.142514, 2.185798, 12.390437], [6.837312, 0.976877, 10.7098], [1.409585, 1.979808, 10.731758], [8.31789, 2.905907, 10.699168], [2.884683, 3.9277, 10.713952], [7.319148, -2.476447, 10.661154], [8.552655, 1.209943, 8.96157], [3.134155, 2.205026, 8.950859], [2.663135, 5.625173, 8.954679], [7.077571, -0.734426, 8.976365], [6.599664, 2.710013, 8.953584], [2.883723, 3.920234, 7.204252], [4.867866, 2.459137, 7.265937], [6.860063, 0.978948, 7.209799], [1.417544, 1.975012, 7.202287], [8.32047, 2.924125, 7.217004], [7.035114, -0.781295, 5.507446], [6.554362, 2.726256, 5.536328], [8.586435, 1.231047, 5.320394], [3.193814, 2.158624, 5.532919], [2.684919, 5.706599, 5.550406], [2.596445, 0.06431, 14.467184], [7.403265, 5.004776, 14.515885], [5.02215, 0.000771, 14.493522], [7.443657, -2.446083, 14.320109], [4.984792, 5.018688, 14.48484], [3.762564, 1.286017, 16.177911], [6.220849, -1.201207, 16.198743], [3.749424, 6.198888, 16.172825], [6.194832, 3.732844, 16.164013], [3.748162, -1.169583, 16.230219], [4.977545, 2.509231, 0.022141], [4.968179, 4.956264, 0.020366], [2.508911, 0.050674, 0.023684], [7.439984, 4.948293, 0.018568], [4.987326, 0.05794, 0.019987], [6.186594, 3.718166, 1.776388], [3.742037, -1.18074, 1.7146], [3.758817, 1.280882, 1.774565], [6.215108, -1.205126, 1.763239], [3.734531, 6.206524, 1.782785], [7.372982, 4.968853, 3.431422], [4.986309, -0.026001, 3.450624], [4.947958, 2.484478, 3.662332], [4.975497, 5.011592, 3.448145], [2.572324, 0.05813, 3.471446], [5.060917, 0.802617, 12.368379], [4.580169, 4.129401, 12.421103], [1.663261, 0.230299, 12.393819], [3.713292, -1.25531, 12.610734], [8.088839, 4.511857, 12.417726], [4.407581, 5.895094, 10.713357], [6.338537, 4.414979, 10.725188], [3.388086, 0.468559, 10.699179], [5.321987, -1.020624, 10.709662], [4.846855, 2.457682, 10.645041], [3.624225, -1.24426, 8.952887], [8.050261, 4.660788, 8.963445], [5.120634, 0.712076, 8.959182], [4.619975, 4.189567, 8.954709], [1.67699, 0.245303, 8.963797], [5.346627, -0.997051, 7.210301], [7.323024, -2.457526, 7.270716], [4.396607, 5.902855, 7.203531], [6.340292, 4.439137, 7.19799], [3.400047, 0.464565, 7.216159], [4.576083, 4.137078, 5.508207], [1.631863, 0.268548, 5.533547], [3.669702, -1.22717, 5.321668], [8.114916, 4.618205, 5.532881], [5.146098, 0.785002, 5.550735]]}}, {"cell": "Σ5(100) twist boundary with one Mn", "site": "in place of one Ni, 0.0 Å from site 3, with like sites only 2.43 Å apart, 12 neighbours at 2.44–2.57 Å and the next at 3.41, +3.5 µB", "energy_from_the_grain_eV": -0.064, "dft_version": "0.2.0", "k_mesh": [4, 4, 2], "energy_eV": -582578.5441375282, "stress_GPa": [[1.2747, -0.0032, 0.0863], [-0.0032, 1.3452, 0.2205], [0.0863, 0.2205, -0.2155]], "total_site_moment_bohr_magnetons": 84.2, "start_made_by": "relaxation in the learned potential PET-OMat", "start_angstrom": {"symbols": ["Ni", "Ni", "Ni", "Ni", "Ni", "Ni", "Ni", "Ni", "Ni", "Ni", "Ni", "Ni", "Ni", "Ni", "Ni", "Ni", "Ni", "Ni", "Ni", "Ni", "Ni", "Ni", "Ni", "Ni", "Ni", "Ni", "Ni", "Ni", "Ni", "Ni", "Ni", "Ni", "Ni", "Ni", "Ni", "Ni", "Ni", "Ni", "Ni", "Ni", "Ni", "Ni", "Ni", "Ni", "Ni", "Ni", "Ni", "Ni", "Ni", "Ni", "Ni", "Ni", "Ni", "Ni", "Ni", "Ni", "Ni", "Ni", "Ni", "Ni", "Ni", "Ni", "Ni", "Ni", "Ni", "Ni", "Ni", "Ni", "Ni", "Ni", "Ni", "Ni", "Ni", "Ni", "Ni", "Ni", "Ni", "Ni", "Ni", "Ni", "Ni", "Ni", "Mn", "Ni", "Ni", "Ni", "Ni", "Ni", "Ni", "Ni", "Ni", "Ni", "Ni", "Ni", "Ni", "Ni", "Ni", "Ni", "Ni", "Ni"], "cell": [[7.378801, -2.4596, 0.0], [2.4596, 7.378801, 0.0], [0.0, 0.0, 17.910358]], "positions": [[7.418127, 2.443704, 14.503351], [2.377131, 2.435143, 14.491904], [2.447647, 4.852312, 14.489793], [4.908723, 2.469627, 14.282198], [7.35701, 0.049652, 14.499865], [8.609428, 3.689688, 16.172509], [3.683471, 3.664299, 16.170044], [6.121516, 1.237845, 16.175291], [1.197048, 1.208592, 16.177337], [8.595685, 1.218247, 16.23434], [7.363511, -2.468049, 0.017574], [7.351422, -0.017061, 0.017482], [7.357624, 2.46488, 0.017295], [2.456796, 2.439215, 0.016445], [2.457673, 4.919698, 0.017246], [1.201994, 1.2134, 1.768569], [8.599116, 1.221401, 1.708719], [8.612541, 3.695508, 1.773693], [3.686621, 3.666836, 1.773651], [6.123502, 1.239913, 1.768213], [2.388123, 2.445229, 3.456559], [2.451148, 4.859782, 3.448763], [7.373611, -2.451607, 3.663161], [7.363974, 0.05646, 3.44179], [7.42277, 2.450783, 3.437054], [2.761322, 5.730169, 12.415579], [7.117816, -0.746023, 12.397079], [6.620453, 2.810995, 12.412711], [8.604631, 1.258801, 12.622876], [3.259917, 2.254665, 12.413699], [6.912809, 1.042976, 10.72577], [1.478586, 2.028546, 10.724099], [8.389259, 2.975478, 10.727596], [2.941906, 3.959685, 10.723859], [7.415669, -2.430165, 10.663784], [8.624309, 1.272012, 8.965979], [3.200764, 2.252882, 8.962852], [2.728822, 5.679229, 8.965099], [7.147873, -0.682451, 8.966461], [6.676818, 2.754912, 8.966208], [2.9475, 3.976146, 7.203897], [4.940176, 2.497246, 7.271682], [6.931013, 1.032636, 7.201234], [1.488501, 2.025441, 7.21402], [8.386992, 2.973444, 7.205208], [7.114117, -0.746876, 5.53902], [6.613976, 2.789739, 5.523647], [8.617035, 1.258799, 5.31444], [3.259649, 2.220177, 5.539712], [2.762548, 5.737369, 5.52207], [2.499639, -0.015052, 14.50625], [7.306876, 4.8948, 14.486725], [4.904671, -0.06469, 14.494296], [7.35961, -2.460702, 14.291571], [4.901141, 4.971071, 14.499804], [3.690998, 1.233113, 16.169458], [6.142214, -1.255236, 16.171877], [3.662221, 6.154698, 16.175228], [6.118198, 3.670462, 16.175326], [3.678076, -1.242424, 16.23446], [4.90385, 2.451885, 0.016743], [4.89225, 4.902, 0.017327], [2.439231, 0.004787, 0.016143], [7.375551, 4.899017, 0.018329], [4.917107, 0.001139, 0.01647], [6.119833, 3.67311, 1.769216], [3.67984, -1.237127, 1.709998], [3.693273, 1.235478, 1.773726], [6.146181, -1.252223, 1.774327], [3.665283, 6.159727, 1.768317], [7.306302, 4.9038, 3.456157], [4.911872, -0.059988, 3.452294], [4.912048, 2.46672, 3.662683], [4.903509, 4.976559, 3.443322], [2.504813, -0.006991, 3.440288], [5.249605, 0.833854, 12.435217], [4.661887, 4.1834, 12.392685], [1.681035, 0.330753, 12.42689], [3.704125, -1.211527, 12.629597], [8.190314, 4.685786, 12.400078], [4.457555, 5.942695, 10.727026], [6.41745, 4.503428, 10.720786], [3.477265, 0.514741, 10.752371], [5.428011, -0.949298, 10.725132], [4.946761, 2.513007, 10.664777], [3.711317, -1.191728, 8.961004], [8.127383, 4.709463, 8.967346], [5.19492, 0.768455, 8.961565], [4.68648, 4.236524, 8.965855], [1.752318, 0.288434, 8.958623], [5.409969, -0.948812, 7.212124], [7.391576, -2.423574, 7.265428], [4.46328, 5.949355, 7.209124], [6.408442, 4.479444, 7.208064], [3.46848, 0.513, 7.210164], [4.654317, 4.171582, 5.540027], [1.695226, 0.328704, 5.52912], [3.696992, -1.200814, 5.319619], [8.179249, 4.68226, 5.536136], [5.221469, 0.817422, 5.527176]]}, "relaxed_by_dft_angstrom": {"symbols": ["Ni", "Ni", "Ni", "Ni", "Ni", "Ni", "Ni", "Ni", "Ni", "Ni", "Ni", "Ni", "Ni", "Ni", "Ni", "Ni", "Ni", "Ni", "Ni", "Ni", "Ni", "Ni", "Ni", "Ni", "Ni", "Ni", "Ni", "Ni", "Ni", "Ni", "Ni", "Ni", "Ni", "Ni", "Ni", "Ni", "Ni", "Ni", "Ni", "Ni", "Ni", "Ni", "Ni", "Ni", "Ni", "Ni", "Ni", "Ni", "Ni", "Ni", "Ni", "Ni", "Ni", "Ni", "Ni", "Ni", "Ni", "Ni", "Ni", "Ni", "Ni", "Ni", "Ni", "Ni", "Ni", "Ni", "Ni", "Ni", "Ni", "Ni", "Ni", "Ni", "Ni", "Ni", "Ni", "Ni", "Ni", "Ni", "Ni", "Ni", "Ni", "Ni", "Mn", "Ni", "Ni", "Ni", "Ni", "Ni", "Ni", "Ni", "Ni", "Ni", "Ni", "Ni", "Ni", "Ni", "Ni", "Ni", "Ni", "Ni"], "cell": [[7.378801, -2.4596, 0.0], [2.4596, 7.378801, 0.0], [0.0, 0.0, 17.910358]], "positions": [[7.416151, 2.437872, 14.505039], [2.373353, 2.421718, 14.495622], [2.449004, 4.84211, 14.48793], [4.906028, 2.468129, 14.288152], [7.3554, 0.045918, 14.504091], [8.609011, 3.684073, 16.173311], [3.681017, 3.659167, 16.172003], [6.12129, 1.23507, 16.178634], [1.193182, 1.201825, 16.180441], [8.595591, 1.213017, 16.235143], [7.362186, -2.472221, 0.017858], [7.349239, -0.02098, 0.018522], [7.356774, 2.462004, 0.017682], [2.454955, 2.435919, 0.017528], [2.45587, 4.916061, 0.018086], [1.200257, 1.209881, 1.768587], [8.597659, 1.217099, 1.708551], [8.611022, 3.692332, 1.773027], [3.685042, 3.663485, 1.774471], [6.121532, 1.23703, 1.767406], [2.385242, 2.440596, 3.458241], [2.449541, 4.856656, 3.448396], [7.37333, -2.45525, 3.65993], [7.361516, 0.052792, 3.43938], [7.421628, 2.445865, 3.434997], [2.755812, 5.731685, 12.415958], [7.116884, -0.738036, 12.397572], [6.625817, 2.825909, 12.414177], [8.602132, 1.261779, 12.620906], [3.261822, 2.276539, 12.421727], [6.908416, 1.051143, 10.727324], [1.473558, 2.035014, 10.726575], [8.387955, 2.981467, 10.725403], [2.940343, 3.9587, 10.719958], [7.426326, -2.425092, 10.663508], [8.623128, 1.276656, 8.963939], [3.19924, 2.262641, 8.954612], [2.728966, 5.681442, 8.962327], [7.148943, -0.677948, 8.964265], [6.678217, 2.761102, 8.963603], [2.948726, 3.982732, 7.20032], [4.942597, 2.500418, 7.268837], [6.935028, 1.034657, 7.195739], [1.489431, 2.029972, 7.211574], [8.387068, 2.976115, 7.202673], [7.114453, -0.745643, 5.536994], [6.614743, 2.792539, 5.519984], [8.618425, 1.260253, 5.313125], [3.263116, 2.22316, 5.539475], [2.765432, 5.738854, 5.518519], [2.499153, -0.025675, 14.512105], [7.307518, 4.886257, 14.486968], [4.906232, -0.065307, 14.498211], [7.359183, -2.465702, 14.295375], [4.901081, 4.961377, 14.50742], [3.688976, 1.227686, 16.171684], [6.141083, -1.259782, 16.171225], [3.66166, 6.149145, 16.176961], [6.117618, 3.666286, 16.178598], [3.678242, -1.249415, 16.236488], [4.901842, 2.447075, 0.018071], [4.890626, 4.897094, 0.019055], [2.438215, 0.001391, 0.016394], [7.375293, 4.895785, 0.019812], [4.915747, -0.003172, 0.016494], [6.118561, 3.669769, 1.769447], [3.678285, -1.240745, 1.70973], [3.691049, 1.231994, 1.773779], [6.144303, -1.255338, 1.774927], [3.663556, 6.15685, 1.767285], [7.303581, 4.899601, 3.456813], [4.909775, -0.062836, 3.452953], [4.91116, 2.462919, 3.661383], [4.901536, 4.973463, 3.440747], [2.502801, -0.01128, 3.439439], [5.258187, 0.849111, 12.449793], [4.664714, 4.194603, 12.392859], [1.672323, 0.339631, 12.442076], [3.71089, -1.2079, 12.639518], [8.195401, 4.695689, 12.397491], [4.446558, 5.936978, 10.727107], [6.417502, 4.519123, 10.720414], [3.479642, 0.514732, 10.752789], [5.444469, -0.948372, 10.723588], [4.955031, 2.527707, 10.664782], [3.714824, -1.194092, 8.952379], [8.129709, 4.712814, 8.966833], [5.203298, 0.775728, 8.952943], [4.687786, 4.239954, 8.963771], [1.747458, 0.290117, 8.947278], [5.411567, -0.947329, 7.210687], [7.389898, -2.421604, 7.261009], [4.465231, 5.950872, 7.206217], [6.409752, 4.478367, 7.203207], [3.468864, 0.515999, 7.212057], [4.65546, 4.173644, 5.538374], [1.697902, 0.332712, 5.52915], [3.698255, -1.19936, 5.320176], [8.182852, 4.681849, 5.533479], [5.221634, 0.817174, 5.526235]]}}], "run_times": ["r²SCAN equation of state in the DFT code (1 atoms): 30 s on 16 vCPUs (AMD EPYC).", "vibrations with the learned potential PET-OMat (108 atoms): 71 s on 16 vCPUs (AMD EPYC).", "search for sites, and vibrations, with the learned potential PET-OMat, 4 runs (88 to 108 atoms): 78 to 175 s each on 16 vCPUs (Intel Xeon).", "r²SCAN relaxation, 6 runs (100 to 108 atoms): 260 to 1,040 s each on 16 vCPUs (AMD EPYC).", "search for the boundary's structure with the learned potential PET-OMat, 3 runs (88 to 100 atoms): 43 to 80 s each on 16 vCPUs (AMD EPYC, Intel Xeon).", "r²SCAN relaxation, 18 runs (88 to 100 atoms): 182 to 3,080 s each on 60 vCPUs (AMD EPYC, Intel Xeon)."]}